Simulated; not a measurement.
{"material": "Li in Ta at 650 K", "family": "solutes at the grain boundaries of liners, plugs and other chip metals", "design": {"metal": "Ta", "solute": "Li", "kelvin": 650}, "subject": "A solute's segregation to high-angle grain boundaries of a metal", "method": "The DFT code: r²SCAN with PAW at 420 eV and Gaussian smearing of 0.2 eV, extrapolated to none, with spin where the host is Co, and a starting spin on solutes that may keep one. One solute lies in a crystal of 96 to 128 atoms, or at one of three high-angle boundaries in a periodic bicrystal of 80 to 112. The learned potential PET-OMat (or PET-MAD, for Ti, and for O and F in Co, Mo and W) picks up to four sites at each, and DFT relaxes them. The boundaries' widths, the harmonic vibrations and the thermal expansion come from such a potential. White and Coghlan's isotherm combines the sites. Each energy is corrected, from DFT's stress, for the strain that the cell would release if the grain could swell or the boundary widen. The boundary's stiffness is the potential's.", "check_against_measurements": {"summary": "No usable free energy of one solute was found measured in any of these metals, so the checks are on others. On fourteen pairs in Cu, Ni, Al, Pt and Nb, the change between two solutes was 0.28 eV off, against 0.46 for predicting no change, and on ten in Fe it was 0.55 against 0.35, mostly since P and S were 1.1 and 0.7 eV too strong, with nearly every large change in the right direction. The measured values were about 0.6 of ours, so the error grows with the strength. Four pairs in hcp metals were checked, which is too few for a verdict. Ca and Y in Mg (−0.37 and −0.25 eV) were near the −0.32 and −0.27 that we derived from single boundaries' profiles (Mouhib 2024, whose own value from the peak is about −0.16, and Robson 2016). Co and Cr in Zr were too strong by 1.2 and 0.5 eV, against tracer diffusion's −0.07 and 0 (Corvalán Moya 2007), and the cause is unchecked. In an as-grown Ru film, which needn't be at equilibrium, one impurity that segregates in our calculation wasn't enriched at the boundaries (Wang and co-workers). Nothing checks the deepest site or the added volume, and the clean boundaries' energies, which the reports print, failed a check against hot metals, by threefold in W and Mo.", "properties": {"free energy of segregation to the boundaries": {"bar": "unchecked", "least_change_taken_as_resolved": "0.7 eV"}}, "failed": {"a clean boundary's energy": "an error in a change of 0.60 in the logarithm, against a bar of 0.30 and 0.50 for predicting no change"}}, "limits": "Three ordered boundaries stand for a polycrystal's. The sites fill independently, so solutes neither attract nor repel one another, beyond their own images 5 to 10 Å away. Whether the solute would dissolve or precipitate isn't tested. A site is set aside if the boundary rebuilds around it and stays so without the solute. In the small cell one grain can slide about 1 Å towards a solute. Such sites are kept, and their number is rough. A solute with no preference comes out near −0.05 eV, since the sites that are counted can make several monolayers. The boundaries in Ti, hcp Co and Au include twins or other boundaries of low energy, since some that are more general rebuild in the potential. r²SCAN in the DFT code gives hcp Co a fault of −75 mJ/m², against a measured 27 (Korner 1983), and magnetises Pd, which is held nonmagnetic here. The causes are unchecked. A solute with spin starts from one state in each cell, and no lower one is sought. In test cells of non-magnetic metals, of which only Cu's had a grain boundary, other starts lowered none by more than 0.13 eV, except Co in Au (0.7 eV). At the twist boundaries of Ti and hcp Co, the k-mesh lacks some of the cell's symmetry along its long axis, which the DFT code may warn of. The effect wasn't measured.", "values": [{"property": "volume that one dissolved atom adds", "value": -3.282, "unit": "Å³"}, {"property": "free energy of segregation to the boundaries", "value": -1.04, "unit": "eV"}, {"property": "segregation energy at the deepest site that was calculated", "value": -0.964, "unit": "eV"}], "free_energy_of_segregation_eV_by_kelvin": {"400": -0.998, "500": -1.014, "600": -1.031, "700": -1.05, "800": -1.07, "900": -1.091}, "report": "Ta is bcc here, with a = 3.305 Å and a bulk modulus of 202 GPa.\nIn the grain, Li (in place of one Ta, 14 neighbours at 2.84–3.34 Å and the next at 4.66) changes the volume by -3.28 Å³, or -18% of one Ta atom's. The learned potential PET-OMat relaxed that cell, and r²SCAN relaxed it further.\nThe energy to move one Li from the grain to each site, without vibrations, so that a negative one attracts it. The learned potential PET-OMat picked and first relaxed these sites, and r²SCAN in the DFT code relaxed them further wherever its forces asked for that. A site's number names a place in that clean boundary, and is the same for every solute in this metal. Its count can take in other sites that are nearly alike.\n  Σ11(332) tilt, clean 1.24 J/m² at 0 K:\n    -0.96 eV, counted as 15.6 sites/nm² (in place of one Ta, with the grains slid, 12 neighbours at 2.58–3.25 Å and the next at 4.32)\n    -0.52 eV, counted as 15.6 sites/nm² (in place of one Ta, with the grains slid, 14 neighbours at 2.84–3.62 Å and the next at 4.02)\n  Σ5(310) tilt, clean 1.55 J/m² at 0 K:\n    -0.92 eV, counted as 11.6 sites/nm² (interstitial, with like sites only 2.87 Å apart, 9 neighbours at 2.39–3.14 Å and the next at 3.52)\n    -0.67 eV, counted as 11.6 sites/nm² (in place of one Ta, 0.1 Å from site 2, 11 neighbours at 2.65–3.30 Å and the next at 3.65)\n    -0.51 eV, counted as 11.6 sites/nm² (in place of one Ta, 0.2 Å from site 1, with like sites only 2.94 Å apart, 12 neighbours at 2.63–3.50 Å and the next at 3.78)\n  Σ5(210) tilt, clean 1.50 J/m² at 0 K:\n    -0.86 eV, counted as 4.1 sites/nm² (interstitial, 9 neighbours at 2.44–2.86 Å and the next at 3.61)\n    -0.79 eV, counted as 4.1 sites/nm² (in place of one Ta, 0.1 Å from site 2, 12 neighbours at 2.69–3.30 Å and the next at 4.41)\n    -0.70 eV, counted as 8.2 sites/nm² (in place of one Ta, 0.1 Å from site 3, with like sites only 2.63 Å apart, 12 neighbours at 2.62–3.40 Å and the next at 4.28)\nTo the three boundaries together, at 650 K and a quarter of a monolayer, the free energy of segregation is -1.04 eV. It would be -0.92 without the vibrations and thermal expansion, which are the learned potential's, on the structures that it relaxed.", "cells": [{"cell": "clean grain", "k_mesh": [4, 4, 4], "energy_eV": -1272872.4726593425, "stress_GPa": [[-0.051, 0.0, -0.0], [0.0, -0.051, 0.0], [-0.0, 0.0, -0.051]], "total_site_moment_bohr_magnetons": 0.0, "start_made_by": "the ideal lattice", "start_angstrom": {"symbols": ["Ta", "Ta", "Ta", "Ta", "Ta", "Ta", "Ta", "Ta", "Ta", "Ta", "Ta", "Ta", "Ta", "Ta", "Ta", "Ta", "Ta", "Ta", "Ta", "Ta", "Ta", "Ta", "Ta", "Ta", "Ta", "Ta", "Ta", "Ta", "Ta", "Ta", "Ta", "Ta", "Ta", "Ta", "Ta", "Ta", "Ta", "Ta", "Ta", "Ta", "Ta", "Ta", "Ta", "Ta", "Ta", "Ta", "Ta", "Ta", "Ta", "Ta", "Ta", "Ta", "Ta", "Ta", "Ta", "Ta", "Ta", "Ta", "Ta", "Ta", "Ta", "Ta", "Ta", "Ta", "Ta", "Ta", "Ta", "Ta", "Ta", "Ta", "Ta", "Ta", "Ta", "Ta", "Ta", "Ta", "Ta", "Ta", "Ta", "Ta", "Ta", "Ta", "Ta", "Ta", "Ta", "Ta", "Ta", "Ta", "Ta", "Ta", "Ta", "Ta", "Ta", "Ta", "Ta", "Ta", "Ta", "Ta", "Ta", "Ta", "Ta", "Ta", "Ta", "Ta", "Ta", "Ta", "Ta", "Ta", "Ta", "Ta", "Ta", "Ta", "Ta", "Ta", "Ta", "Ta", "Ta", "Ta", "Ta", "Ta", "Ta", "Ta", "Ta", "Ta", "Ta", "Ta", "Ta", "Ta"], "cell": [[13.2208, 0.0, 0.0], [0.0, 13.2208, 0.0], [0.0, 0.0, 13.2208]], "positions": [[0.0, 0.0, 0.0], [1.6526, 1.6526, 1.6526], [0.0, 0.0, 3.3052], [1.6526, 1.6526, 4.9578], [0.0, 0.0, 6.6104], [1.6526, 1.6526, 8.263], [0.0, 0.0, 9.9156], [1.6526, 1.6526, 11.5682], [0.0, 3.3052, 0.0], [1.6526, 4.9578, 1.6526], [0.0, 3.3052, 3.3052], [1.6526, 4.9578, 4.9578], [0.0, 3.3052, 6.6104], [1.6526, 4.9578, 8.263], [0.0, 3.3052, 9.9156], [1.6526, 4.9578, 11.5682], [0.0, 6.6104, 0.0], [1.6526, 8.263, 1.6526], [0.0, 6.6104, 3.3052], [1.6526, 8.263, 4.9578], [0.0, 6.6104, 6.6104], [1.6526, 8.263, 8.263], [0.0, 6.6104, 9.9156], [1.6526, 8.263, 11.5682], [0.0, 9.9156, 0.0], [1.6526, 11.5682, 1.6526], [0.0, 9.9156, 3.3052], [1.6526, 11.5682, 4.9578], [0.0, 9.9156, 6.6104], [1.6526, 11.5682, 8.263], [0.0, 9.9156, 9.9156], [1.6526, 11.5682, 11.5682], [3.3052, 0.0, 0.0], [4.9578, 1.6526, 1.6526], [3.3052, 0.0, 3.3052], [4.9578, 1.6526, 4.9578], [3.3052, 0.0, 6.6104], [4.9578, 1.6526, 8.263], [3.3052, 0.0, 9.9156], [4.9578, 1.6526, 11.5682], [3.3052, 3.3052, 0.0], [4.9578, 4.9578, 1.6526], [3.3052, 3.3052, 3.3052], [4.9578, 4.9578, 4.9578], [3.3052, 3.3052, 6.6104], [4.9578, 4.9578, 8.263], [3.3052, 3.3052, 9.9156], [4.9578, 4.9578, 11.5682], [3.3052, 6.6104, 0.0], [4.9578, 8.263, 1.6526], [3.3052, 6.6104, 3.3052], [4.9578, 8.263, 4.9578], [3.3052, 6.6104, 6.6104], [4.9578, 8.263, 8.263], [3.3052, 6.6104, 9.9156], [4.9578, 8.263, 11.5682], [3.3052, 9.9156, 0.0], [4.9578, 11.5682, 1.6526], [3.3052, 9.9156, 3.3052], [4.9578, 11.5682, 4.9578], [3.3052, 9.9156, 6.6104], [4.9578, 11.5682, 8.263], [3.3052, 9.9156, 9.9156], [4.9578, 11.5682, 11.5682], [6.6104, 0.0, 0.0], [8.263, 1.6526, 1.6526], [6.6104, 0.0, 3.3052], [8.263, 1.6526, 4.9578], [6.6104, 0.0, 6.6104], [8.263, 1.6526, 8.263], [6.6104, 0.0, 9.9156], [8.263, 1.6526, 11.5682], [6.6104, 3.3052, 0.0], [8.263, 4.9578, 1.6526], [6.6104, 3.3052, 3.3052], [8.263, 4.9578, 4.9578], [6.6104, 3.3052, 6.6104], [8.263, 4.9578, 8.263], [6.6104, 3.3052, 9.9156], [8.263, 4.9578, 11.5682], [6.6104, 6.6104, 0.0], [8.263, 8.263, 1.6526], [6.6104, 6.6104, 3.3052], [8.263, 8.263, 4.9578], [6.6104, 6.6104, 6.6104], [8.263, 8.263, 8.263], [6.6104, 6.6104, 9.9156], [8.263, 8.263, 11.5682], [6.6104, 9.9156, 0.0], [8.263, 11.5682, 1.6526], [6.6104, 9.9156, 3.3052], [8.263, 11.5682, 4.9578], [6.6104, 9.9156, 6.6104], [8.263, 11.5682, 8.263], [6.6104, 9.9156, 9.9156], [8.263, 11.5682, 11.5682], [9.9156, 0.0, 0.0], [11.5682, 1.6526, 1.6526], [9.9156, 0.0, 3.3052], [11.5682, 1.6526, 4.9578], [9.9156, 0.0, 6.6104], [11.5682, 1.6526, 8.263], [9.9156, 0.0, 9.9156], [11.5682, 1.6526, 11.5682], [9.9156, 3.3052, 0.0], [11.5682, 4.9578, 1.6526], [9.9156, 3.3052, 3.3052], [11.5682, 4.9578, 4.9578], [9.9156, 3.3052, 6.6104], [11.5682, 4.9578, 8.263], [9.9156, 3.3052, 9.9156], [11.5682, 4.9578, 11.5682], [9.9156, 6.6104, 0.0], [11.5682, 8.263, 1.6526], [9.9156, 6.6104, 3.3052], [11.5682, 8.263, 4.9578], [9.9156, 6.6104, 6.6104], [11.5682, 8.263, 8.263], [9.9156, 6.6104, 9.9156], [11.5682, 8.263, 11.5682], [9.9156, 9.9156, 0.0], [11.5682, 11.5682, 1.6526], [9.9156, 9.9156, 3.3052], [11.5682, 11.5682, 4.9578], [9.9156, 9.9156, 6.6104], [11.5682, 11.5682, 8.263], [9.9156, 9.9156, 9.9156], [11.5682, 11.5682, 11.5682]]}, "relaxed_by_dft_angstrom": {"symbols": ["Ta", "Ta", "Ta", "Ta", "Ta", "Ta", "Ta", "Ta", "Ta", "Ta", "Ta", "Ta", "Ta", "Ta", "Ta", "Ta", "Ta", "Ta", "Ta", "Ta", "Ta", "Ta", "Ta", "Ta", "Ta", "Ta", "Ta", "Ta", "Ta", "Ta", "Ta", "Ta", "Ta", "Ta", "Ta", "Ta", "Ta", "Ta", "Ta", "Ta", "Ta", "Ta", "Ta", "Ta", "Ta", "Ta", "Ta", "Ta", "Ta", "Ta", "Ta", "Ta", "Ta", "Ta", "Ta", "Ta", "Ta", "Ta", "Ta", "Ta", "Ta", "Ta", "Ta", "Ta", "Ta", "Ta", "Ta", "Ta", "Ta", "Ta", "Ta", "Ta", "Ta", "Ta", "Ta", "Ta", "Ta", "Ta", "Ta", "Ta", "Ta", "Ta", "Ta", "Ta", "Ta", "Ta", "Ta", "Ta", "Ta", "Ta", "Ta", "Ta", "Ta", "Ta", "Ta", "Ta", "Ta", "Ta", "Ta", "Ta", "Ta", "Ta", "Ta", "Ta", "Ta", "Ta", "Ta", "Ta", "Ta", "Ta", "Ta", "Ta", "Ta", "Ta", "Ta", "Ta", "Ta", "Ta", "Ta", "Ta", "Ta", "Ta", "Ta", "Ta", "Ta", "Ta", "Ta", "Ta"], "cell": [[13.2208, 0.0, 0.0], [0.0, 13.2208, 0.0], [0.0, 0.0, 13.2208]], "positions": [[-0.0, -0.0, -0.0], [1.6526, 1.6526, 1.6526], [-0.0, -0.0, 3.3052], [1.6526, 1.6526, 4.9578], [-0.0, -0.0, 6.6104], [1.6526, 1.6526, 8.263], [-0.0, -0.0, 9.9156], [1.6526, 1.6526, 11.5682], [-0.0, 3.3052, -0.0], [1.6526, 4.9578, 1.6526], [-0.0, 3.3052, 3.3052], [1.6526, 4.9578, 4.9578], [-0.0, 3.3052, 6.6104], [1.6526, 4.9578, 8.263], [-0.0, 3.3052, 9.9156], [1.6526, 4.9578, 11.5682], [-0.0, 6.6104, -0.0], [1.6526, 8.263, 1.6526], [-0.0, 6.6104, 3.3052], [1.6526, 8.263, 4.9578], [-0.0, 6.6104, 6.6104], [1.6526, 8.263, 8.263], [-0.0, 6.6104, 9.9156], [1.6526, 8.263, 11.5682], [-0.0, 9.9156, -0.0], [1.6526, 11.5682, 1.6526], [-0.0, 9.9156, 3.3052], [1.6526, 11.5682, 4.9578], [-0.0, 9.9156, 6.6104], [1.6526, 11.5682, 8.263], [-0.0, 9.9156, 9.9156], [1.6526, 11.5682, 11.5682], [3.3052, -0.0, -0.0], [4.9578, 1.6526, 1.6526], [3.3052, -0.0, 3.3052], [4.9578, 1.6526, 4.9578], [3.3052, -0.0, 6.6104], [4.9578, 1.6526, 8.263], [3.3052, -0.0, 9.9156], [4.9578, 1.6526, 11.5682], [3.3052, 3.3052, -0.0], [4.9578, 4.9578, 1.6526], [3.3052, 3.3052, 3.3052], [4.9578, 4.9578, 4.9578], [3.3052, 3.3052, 6.6104], [4.9578, 4.9578, 8.263], [3.3052, 3.3052, 9.9156], [4.9578, 4.9578, 11.5682], [3.3052, 6.6104, -0.0], [4.9578, 8.263, 1.6526], [3.3052, 6.6104, 3.3052], [4.9578, 8.263, 4.9578], [3.3052, 6.6104, 6.6104], [4.9578, 8.263, 8.263], [3.3052, 6.6104, 9.9156], [4.9578, 8.263, 11.5682], [3.3052, 9.9156, -0.0], [4.9578, 11.5682, 1.6526], [3.3052, 9.9156, 3.3052], [4.9578, 11.5682, 4.9578], [3.3052, 9.9156, 6.6104], [4.9578, 11.5682, 8.263], [3.3052, 9.9156, 9.9156], [4.9578, 11.5682, 11.5682], [6.6104, -0.0, -0.0], [8.263, 1.6526, 1.6526], [6.6104, -0.0, 3.3052], [8.263, 1.6526, 4.9578], [6.6104, -0.0, 6.6104], [8.263, 1.6526, 8.263], [6.6104, -0.0, 9.9156], [8.263, 1.6526, 11.5682], [6.6104, 3.3052, -0.0], [8.263, 4.9578, 1.6526], [6.6104, 3.3052, 3.3052], [8.263, 4.9578, 4.9578], [6.6104, 3.3052, 6.6104], [8.263, 4.9578, 8.263], [6.6104, 3.3052, 9.9156], [8.263, 4.9578, 11.5682], [6.6104, 6.6104, -0.0], [8.263, 8.263, 1.6526], [6.6104, 6.6104, 3.3052], [8.263, 8.263, 4.9578], [6.6104, 6.6104, 6.6104], [8.263, 8.263, 8.263], [6.6104, 6.6104, 9.9156], [8.263, 8.263, 11.5682], [6.6104, 9.9156, -0.0], [8.263, 11.5682, 1.6526], [6.6104, 9.9156, 3.3052], [8.263, 11.5682, 4.9578], [6.6104, 9.9156, 6.6104], [8.263, 11.5682, 8.263], [6.6104, 9.9156, 9.9156], [8.263, 11.5682, 11.5682], [9.9156, -0.0, -0.0], [11.5682, 1.6526, 1.6526], [9.9156, -0.0, 3.3052], [11.5682, 1.6526, 4.9578], [9.9156, -0.0, 6.6104], [11.5682, 1.6526, 8.263], [9.9156, -0.0, 9.9156], [11.5682, 1.6526, 11.5682], [9.9156, 3.3052, -0.0], [11.5682, 4.9578, 1.6526], [9.9156, 3.3052, 3.3052], [11.5682, 4.9578, 4.9578], [9.9156, 3.3052, 6.6104], [11.5682, 4.9578, 8.263], [9.9156, 3.3052, 9.9156], [11.5682, 4.9578, 11.5682], [9.9156, 6.6104, -0.0], [11.5682, 8.263, 1.6526], [9.9156, 6.6104, 3.3052], [11.5682, 8.263, 4.9578], [9.9156, 6.6104, 6.6104], [11.5682, 8.263, 8.263], [9.9156, 6.6104, 9.9156], [11.5682, 8.263, 11.5682], [9.9156, 9.9156, -0.0], [11.5682, 11.5682, 1.6526], [9.9156, 9.9156, 3.3052], [11.5682, 11.5682, 4.9578], [9.9156, 9.9156, 6.6104], [11.5682, 11.5682, 8.263], [9.9156, 9.9156, 9.9156], [11.5682, 11.5682, 11.5682]]}}, {"cell": "grain with one Li", "site": "in place of one Ta, 14 neighbours at 2.84–3.34 Å and the next at 4.66", "energy_from_the_grain_eV": 0.0, "k_mesh": [4, 4, 4], "energy_eV": -1263131.5841307612, "stress_GPa": [[0.2363, -0.0, -0.0], [-0.0, 0.2363, -0.0], [-0.0, -0.0, 0.2363]], "total_site_moment_bohr_magnetons": 0.0, "start_made_by": "relaxation in the learned potential PET-OMat", "start_angstrom": {"symbols": ["Li", "Ta", "Ta", "Ta", "Ta", "Ta", "Ta", "Ta", "Ta", "Ta", "Ta", "Ta", "Ta", "Ta", "Ta", "Ta", "Ta", "Ta", "Ta", "Ta", "Ta", "Ta", "Ta", "Ta", "Ta", "Ta", "Ta", "Ta", "Ta", "Ta", "Ta", "Ta", "Ta", "Ta", "Ta", "Ta", "Ta", "Ta", "Ta", "Ta", "Ta", "Ta", "Ta", "Ta", "Ta", "Ta", "Ta", "Ta", "Ta", "Ta", "Ta", "Ta", "Ta", "Ta", "Ta", "Ta", "Ta", "Ta", "Ta", "Ta", "Ta", "Ta", "Ta", "Ta", "Ta", "Ta", "Ta", "Ta", "Ta", "Ta", "Ta", "Ta", "Ta", "Ta", "Ta", "Ta", "Ta", "Ta", "Ta", "Ta", "Ta", "Ta", "Ta", "Ta", "Ta", "Ta", "Ta", "Ta", "Ta", "Ta", "Ta", "Ta", "Ta", "Ta", "Ta", "Ta", "Ta", "Ta", "Ta", "Ta", "Ta", "Ta", "Ta", "Ta", "Ta", "Ta", "Ta", "Ta", "Ta", "Ta", "Ta", "Ta", "Ta", "Ta", "Ta", "Ta", "Ta", "Ta", "Ta", "Ta", "Ta", "Ta", "Ta", "Ta", "Ta", "Ta", "Ta", "Ta"], "cell": [[13.2208, 0.0, 0.0], [0.0, 13.2208, 0.0], [0.0, 0.0, 13.2208]], "positions": [[0.000457, 0.001355, 0.004553], [1.63216, 1.633058, 1.636256], [0.000457, 0.001355, 3.347925], [1.655394, 1.656292, 4.947744], [0.000457, 0.001355, 6.614953], [1.655394, 1.656292, 8.282162], [0.000457, 0.001355, 9.881981], [1.63216, 1.633058, 11.59365], [0.000457, 3.344727, 0.004553], [1.655394, 4.944547, 1.65949], [0.000457, 3.299186, 3.302383], [1.652374, 4.961156, 4.964353], [0.000457, 3.300207, 6.614953], [1.652374, 4.961156, 8.265553], [0.000457, 3.299186, 9.927522], [1.655394, 4.944547, 11.570416], [0.000457, 6.611755, 0.004553], [1.655394, 8.278964, 1.65949], [0.000457, 6.611755, 3.303404], [1.652374, 8.262355, 4.964353], [0.000457, 6.611755, 6.614953], [1.652374, 8.262355, 8.265553], [0.000457, 6.611755, 9.926501], [1.655394, 8.278964, 11.570416], [0.000457, 9.878783, 0.004553], [1.63216, 11.590453, 1.636256], [0.000457, 9.924325, 3.302383], [1.655394, 11.567219, 4.947744], [0.000457, 9.923304, 6.614953], [1.655394, 11.567219, 8.282162], [0.000457, 9.924325, 9.927522], [1.63216, 11.590453, 11.59365], [3.343829, 0.001355, 0.004553], [4.943648, 1.656292, 1.65949], [3.298288, 0.001355, 3.302383], [4.960257, 1.653273, 4.964353], [3.299309, 0.001355, 6.614953], [4.960257, 1.653273, 8.265553], [3.298288, 0.001355, 9.927522], [4.943648, 1.656292, 11.570416], [3.298288, 3.299186, 0.004553], [4.960257, 4.961156, 1.65647], [3.301601, 3.302499, 3.305696], [4.956512, 4.95741, 4.960608], [3.300994, 3.301892, 6.614953], [4.956512, 4.95741, 8.269298], [3.301601, 3.302499, 9.924209], [4.960257, 4.961156, 11.573436], [3.299309, 6.611755, 0.004553], [4.960257, 8.262355, 1.65647], [3.300994, 6.611755, 3.30509], [4.956512, 8.2661, 4.960608], [3.309903, 6.611755, 6.614953], [4.956512, 8.2661, 8.269298], [3.300994, 6.611755, 9.924816], [4.960257, 8.262355, 11.573436], [3.298288, 9.924325, 0.004553], [4.943648, 11.567219, 1.65949], [3.301601, 9.921012, 3.305696], [4.960257, 11.570238, 4.964353], [3.300994, 9.921618, 6.614953], [4.960257, 11.570238, 8.265553], [3.301601, 9.921012, 9.924209], [4.943648, 11.567219, 11.570416], [6.610857, 0.001355, 0.004553], [8.278066, 1.656292, 1.65949], [6.610857, 0.001355, 3.303404], [8.261457, 1.653273, 4.964353], [6.610857, 0.001355, 6.614953], [8.261457, 1.653273, 8.265553], [6.610857, 0.001355, 9.926501], [8.278066, 1.656292, 11.570416], [6.610857, 3.300207, 0.004553], [8.261457, 4.961156, 1.65647], [6.610857, 3.301892, 3.30509], [8.265202, 4.95741, 4.960608], [6.610857, 3.310801, 6.614953], [8.265202, 4.95741, 8.269298], [6.610857, 3.301892, 9.924816], [8.261457, 4.961156, 11.573436], [6.610857, 6.611755, 0.004553], [8.261457, 8.262355, 1.65647], [6.610857, 6.611755, 3.313998], [8.265202, 8.2661, 4.960608], [6.610857, 6.611755, 6.614953], [8.265202, 8.2661, 8.269298], [6.610857, 6.611755, 9.915907], [8.261457, 8.262355, 11.573436], [6.610857, 9.923304, 0.004553], [8.278066, 11.567219, 1.65949], [6.610857, 9.921618, 3.30509], [8.261457, 11.570238, 4.964353], [6.610857, 9.91271, 6.614953], [8.261457, 11.570238, 8.265553], [6.610857, 9.921618, 9.924816], [8.278066, 11.567219, 11.570416], [9.877885, 0.001355, 0.004553], [11.589554, 1.633058, 1.636256], [9.923427, 0.001355, 3.302383], [11.56632, 1.656292, 4.947744], [9.922406, 0.001355, 6.614953], [11.56632, 1.656292, 8.282162], [9.923427, 0.001355, 9.927522], [11.589554, 1.633058, 11.59365], [9.923427, 3.299186, 0.004553], [11.56632, 4.944547, 1.65949], [9.920114, 3.302499, 3.305696], [11.56934, 4.961156, 4.964353], [9.92072, 3.301892, 6.614953], [11.56934, 4.961156, 8.265553], [9.920114, 3.302499, 9.924209], [11.56632, 4.944547, 11.570416], [9.922406, 6.611755, 0.004553], [11.56632, 8.278964, 1.65949], [9.92072, 6.611755, 3.30509], [11.56934, 8.262355, 4.964353], [9.911812, 6.611755, 6.614953], [11.56934, 8.262355, 8.265553], [9.92072, 6.611755, 9.924816], [11.56632, 8.278964, 11.570416], [9.923427, 9.924325, 0.004553], [11.589554, 11.590453, 1.636256], [9.920114, 9.921012, 3.305696], [11.56632, 11.567219, 4.947744], [9.92072, 9.921618, 6.614953], [11.56632, 11.567219, 8.282162], [9.920114, 9.921012, 9.924209], [11.589554, 11.590453, 11.59365]]}, "relaxed_by_dft_angstrom": {"symbols": ["Li", "Ta", "Ta", "Ta", "Ta", "Ta", "Ta", "Ta", "Ta", "Ta", "Ta", "Ta", "Ta", "Ta", "Ta", "Ta", "Ta", "Ta", "Ta", "Ta", "Ta", "Ta", "Ta", "Ta", "Ta", "Ta", "Ta", "Ta", "Ta", "Ta", "Ta", "Ta", "Ta", "Ta", "Ta", "Ta", "Ta", "Ta", "Ta", "Ta", "Ta", "Ta", "Ta", "Ta", "Ta", "Ta", "Ta", "Ta", "Ta", "Ta", "Ta", "Ta", "Ta", "Ta", "Ta", "Ta", "Ta", "Ta", "Ta", "Ta", "Ta", "Ta", "Ta", "Ta", "Ta", "Ta", "Ta", "Ta", "Ta", "Ta", "Ta", "Ta", "Ta", "Ta", "Ta", "Ta", "Ta", "Ta", "Ta", "Ta", "Ta", "Ta", "Ta", "Ta", "Ta", "Ta", "Ta", "Ta", "Ta", "Ta", "Ta", "Ta", "Ta", "Ta", "Ta", "Ta", "Ta", "Ta", "Ta", "Ta", "Ta", "Ta", "Ta", "Ta", "Ta", "Ta", "Ta", "Ta", "Ta", "Ta", "Ta", "Ta", "Ta", "Ta", "Ta", "Ta", "Ta", "Ta", "Ta", "Ta", "Ta", "Ta", "Ta", "Ta", "Ta", "Ta", "Ta", "Ta"], "cell": [[13.2208, 0.0, 0.0], [0.0, 13.2208, 0.0], [0.0, 0.0, 13.2208]], "positions": [[0.000457, 0.001355, 0.004553], [1.640401, 1.641299, 1.644497], [0.000457, 0.001355, 3.348488], [1.65569, 1.656589, 4.951803], [0.000457, 0.001355, 6.614953], [1.65569, 1.656589, 8.278103], [0.000457, 0.001355, 9.881418], [1.640401, 1.641299, 11.585409], [0.000457, 3.34529, 0.004553], [1.65569, 4.948605, 1.659786], [0.000457, 3.29839, 3.301588], [1.65023, 4.957969, 4.961167], [0.000457, 3.302963, 6.614953], [1.65023, 4.957969, 8.268739], [0.000457, 3.29839, 9.928318], [1.65569, 4.948605, 11.57012], [0.000457, 6.611755, 0.004553], [1.65569, 8.274905, 1.659786], [0.000457, 6.611755, 3.30616], [1.65023, 8.265541, 4.961167], [0.000457, 6.611755, 6.614953], [1.65023, 8.265541, 8.268739], [0.000457, 6.611755, 9.923746], [1.65569, 8.274905, 11.57012], [0.000457, 9.87822, 0.004553], [1.640401, 11.582212, 1.644497], [0.000457, 9.925121, 3.301588], [1.65569, 11.566922, 4.951803], [0.000457, 9.920548, 6.614953], [1.65569, 11.566922, 8.278103], [0.000457, 9.925121, 9.928318], [1.640401, 11.582212, 11.585409], [3.344392, 0.001355, 0.004553], [4.947707, 1.656589, 1.659786], [3.297492, 0.001355, 3.301588], [4.957071, 1.651128, 4.961167], [3.302064, 0.001355, 6.614953], [4.957071, 1.651128, 8.268739], [3.297492, 0.001355, 9.928318], [4.947707, 1.656589, 11.57012], [3.297492, 3.29839, 0.004553], [4.957071, 4.957969, 1.654326], [3.300199, 3.301097, 3.304295], [4.95812, 4.959018, 4.962216], [3.299275, 3.300173, 6.614953], [4.95812, 4.959018, 8.26769], [3.300199, 3.301097, 9.925611], [4.957071, 4.957969, 11.57558], [3.302064, 6.611755, 0.004553], [4.957071, 8.265541, 1.654326], [3.299275, 6.611755, 3.303371], [4.95812, 8.264493, 4.962216], [3.308883, 6.611755, 6.614953], [4.95812, 8.264493, 8.26769], [3.299275, 6.611755, 9.926535], [4.957071, 8.265541, 11.57558], [3.297492, 9.925121, 0.004553], [4.947707, 11.566922, 1.659786], [3.300199, 9.922413, 3.304295], [4.957071, 11.572383, 4.961167], [3.299275, 9.923338, 6.614953], [4.957071, 11.572383, 8.268739], [3.300199, 9.922413, 9.925611], [4.947707, 11.566922, 11.57012], [6.610857, 0.001355, 0.004553], [8.274007, 1.656589, 1.659786], [6.610857, 0.001355, 3.30616], [8.264643, 1.651128, 4.961167], [6.610857, 0.001355, 6.614953], [8.264643, 1.651128, 8.268739], [6.610857, 0.001355, 9.923746], [8.274007, 1.656589, 11.57012], [6.610857, 3.302963, 0.004553], [8.264643, 4.957969, 1.654326], [6.610857, 3.300173, 3.303371], [8.263594, 4.959018, 4.962216], [6.610857, 3.309781, 6.614953], [8.263594, 4.959018, 8.26769], [6.610857, 3.300173, 9.926535], [8.264643, 4.957969, 11.57558], [6.610857, 6.611755, 0.004553], [8.264643, 8.265541, 1.654326], [6.610857, 6.611755, 3.312979], [8.263594, 8.264493, 4.962216], [6.610857, 6.611755, 6.614953], [8.263594, 8.264493, 8.26769], [6.610857, 6.611755, 9.916927], [8.264643, 8.265541, 11.57558], [6.610857, 9.920548, 0.004553], [8.274007, 11.566922, 1.659786], [6.610857, 9.923338, 3.303371], [8.264643, 11.572383, 4.961167], [6.610857, 9.913729, 6.614953], [8.264643, 11.572383, 8.268739], [6.610857, 9.923338, 9.926535], [8.274007, 11.566922, 11.57012], [9.877322, 0.001355, 0.004553], [11.581313, 1.641299, 1.644497], [9.924222, 0.001355, 3.301588], [11.566024, 1.656589, 4.951803], [9.91965, 0.001355, 6.614953], [11.566024, 1.656589, 8.278103], [9.924222, 0.001355, 9.928318], [11.581313, 1.641299, 11.585409], [9.924222, 3.29839, 0.004553], [11.566024, 4.948605, 1.659786], [9.921515, 3.301097, 3.304295], [11.571484, 4.957969, 4.961167], [9.922439, 3.300173, 6.614953], [11.571484, 4.957969, 8.268739], [9.921515, 3.301097, 9.925611], [11.566024, 4.948605, 11.57012], [9.91965, 6.611755, 0.004553], [11.566024, 8.274905, 1.659786], [9.922439, 6.611755, 3.303371], [11.571484, 8.265541, 4.961167], [9.912831, 6.611755, 6.614953], [11.571484, 8.265541, 8.268739], [9.922439, 6.611755, 9.926535], [11.566024, 8.274905, 11.57012], [9.924222, 9.925121, 0.004553], [11.581313, 11.582212, 1.644497], [9.921515, 9.922413, 3.304295], [11.566024, 11.566922, 4.951803], [9.922439, 9.923338, 6.614953], [11.566024, 11.566922, 8.278103], [9.921515, 9.922413, 9.925611], [11.581313, 11.582212, 11.585409]]}}, {"cell": "clean Σ11(332) tilt boundary", "k_mesh": [4, 6, 1], "energy_eV": -795537.3763485311, "stress_GPa": [[-1.1712, 0.0, -0.0], [0.0, -0.2354, -0.0], [-0.0, -0.0, 0.5971]], "total_site_moment_bohr_magnetons": 0.0, "start_made_by": "relaxation in the learned potential PET-OMat", "start_angstrom": {"symbols": ["Ta", "Ta", "Ta", "Ta", "Ta", "Ta", "Ta", "Ta", "Ta", "Ta", "Ta", "Ta", "Ta", "Ta", "Ta", "Ta", "Ta", "Ta", "Ta", "Ta", "Ta", "Ta", "Ta", "Ta", "Ta", "Ta", "Ta", "Ta", "Ta", "Ta", "Ta", "Ta", "Ta", "Ta", "Ta", "Ta", "Ta", "Ta", "Ta", "Ta", "Ta", "Ta", "Ta", "Ta", "Ta", "Ta", "Ta", "Ta", "Ta", "Ta", "Ta", "Ta", "Ta", "Ta", "Ta", "Ta", "Ta", "Ta", "Ta", "Ta", "Ta", "Ta", "Ta", "Ta", "Ta", "Ta", "Ta", "Ta", "Ta", "Ta", "Ta", "Ta", "Ta", "Ta", "Ta", "Ta", "Ta", "Ta", "Ta", "Ta"], "cell": [[9.348517, -0.0, 0.0], [0.0, 5.481054, 0.0], [0.0, 0.0, 28.438871]], "positions": [[5.85317, 3.288017, 21.998238], [8.190299, 1.697845, 22.157247], [5.85317, 0.303761, 23.309575], [8.190299, 4.204985, 23.75922], [5.85317, 2.772866, 24.645534], [8.190299, 1.244891, 25.220324], [5.85317, 5.255271, 26.006333], [8.190299, 3.755041, 26.669525], [5.85317, 2.259734, 27.398179], [8.190299, 0.774273, 28.089296], [1.178911, 4.753083, 0.368578], [3.51604, 3.267622, 1.059695], [1.178911, 1.772315, 1.788349], [3.51604, 0.272085, 2.45154], [1.178911, 4.282465, 3.23755], [3.51604, 2.75449, 3.81234], [1.178911, 1.322371, 4.698653], [3.51604, 5.223596, 5.148298], [1.178911, 3.829511, 6.300626], [3.51604, 2.239339, 6.459635], [5.85317, 0.54749, 20.679071], [3.51604, 4.438372, 20.520062], [5.85317, 3.044288, 19.367734], [3.51604, 1.464458, 18.918089], [5.85317, 0.032339, 18.031776], [3.51604, 3.985418, 17.456985], [5.85317, 2.514744, 16.670976], [3.51604, 1.014514, 16.007784], [5.85317, 5.000261, 15.27913], [3.51604, 3.5148, 14.588013], [5.85317, 2.012556, 13.86986], [3.51604, 0.527095, 13.178743], [5.85317, 4.512842, 12.450089], [3.51604, 3.012612, 11.786898], [5.85317, 1.541938, 11.000888], [3.51604, 5.495017, 10.426098], [5.85317, 4.062898, 9.539785], [3.51604, 2.483068, 9.09014], [5.85317, 1.088984, 7.937812], [3.51604, 4.979866, 7.778803], [1.178911, 3.288017, 21.998238], [3.51604, 1.697845, 22.157247], [1.178911, 0.303761, 23.309575], [3.51604, 4.204985, 23.75922], [1.178911, 2.772866, 24.645534], [3.51604, 1.244891, 25.220324], [1.178911, 5.255271, 26.006333], [3.51604, 3.755041, 26.669525], [1.178911, 2.259734, 27.398179], [3.51604, 0.774273, 28.089296], [5.85317, 4.753083, 0.368578], [8.190299, 3.267622, 1.059695], [5.85317, 1.772315, 1.788349], [8.190299, 0.272085, 2.45154], [5.85317, 4.282465, 3.23755], [8.190299, 2.75449, 3.81234], [5.85317, 1.322371, 4.698653], [8.190299, 5.223596, 5.148298], [5.85317, 3.829511, 6.300626], [8.190299, 2.239339, 6.459635], [1.178911, 0.54749, 20.679071], [8.190299, 4.438372, 20.520062], [1.178911, 3.044288, 19.367734], [8.190299, 1.464458, 18.918089], [1.178911, 0.032339, 18.031776], [8.190299, 3.985418, 17.456985], [1.178911, 2.514744, 16.670976], [8.190299, 1.014514, 16.007784], [1.178911, 5.000261, 15.27913], [8.190299, 3.5148, 14.588013], [1.178911, 2.012556, 13.86986], [8.190299, 0.527095, 13.178743], [1.178911, 4.512842, 12.450089], [8.190299, 3.012612, 11.786898], [1.178911, 1.541938, 11.000888], [8.190299, 5.495017, 10.426098], [1.178911, 4.062898, 9.539785], [8.190299, 2.483068, 9.09014], [1.178911, 1.088984, 7.937812], [8.190299, 4.979866, 7.778803]]}, "relaxed_by_dft_angstrom": {"symbols": ["Ta", "Ta", "Ta", "Ta", "Ta", "Ta", "Ta", "Ta", "Ta", "Ta", "Ta", "Ta", "Ta", "Ta", "Ta", "Ta", "Ta", "Ta", "Ta", "Ta", "Ta", "Ta", "Ta", "Ta", "Ta", "Ta", "Ta", "Ta", "Ta", "Ta", "Ta", "Ta", "Ta", "Ta", "Ta", "Ta", "Ta", "Ta", "Ta", "Ta", "Ta", "Ta", "Ta", "Ta", "Ta", "Ta", "Ta", "Ta", "Ta", "Ta", "Ta", "Ta", "Ta", "Ta", "Ta", "Ta", "Ta", "Ta", "Ta", "Ta", "Ta", "Ta", "Ta", "Ta", "Ta", "Ta", "Ta", "Ta", "Ta", "Ta", "Ta", "Ta", "Ta", "Ta", "Ta", "Ta", "Ta", "Ta", "Ta", "Ta"], "cell": [[9.348517, 0.0, 0.0], [0.0, 5.481054, 0.0], [0.0, 0.0, 28.438871]], "positions": [[5.85317, 3.276907, 22.007312], [8.190299, 1.690925, 22.125969], [5.85317, 0.286751, 23.280063], [8.190299, 4.209502, 23.778379], [5.85317, 2.76092, 24.634595], [8.190299, 1.24872, 25.24678], [5.85317, 5.25203, 25.992654], [8.190299, 3.761861, 26.69059], [5.85317, 2.259478, 27.392755], [8.190299, 0.776285, 28.102519], [1.178911, 4.751072, 0.355355], [3.51604, 3.267878, 1.065118], [1.178911, 1.765496, 1.767283], [3.51604, 0.275326, 2.46522], [1.178911, 4.278636, 3.211094], [3.51604, 2.766436, 3.823278], [1.178911, 1.317854, 4.679494], [3.51604, 5.240605, 5.17781], [1.178911, 3.836431, 6.331905], [3.51604, 2.250449, 6.450561], [5.85317, 0.53638, 20.669997], [3.51604, 4.431452, 20.55134], [5.85317, 3.027278, 19.397246], [3.51604, 1.468975, 18.89893], [5.85317, 0.020393, 18.042714], [3.51604, 3.989247, 17.430529], [5.85317, 2.511503, 16.684655], [3.51604, 1.021334, 15.986719], [5.85317, 5.000005, 15.284554], [3.51604, 3.516812, 14.57479], [5.85317, 2.010545, 13.883083], [3.51604, 0.527351, 13.17332], [5.85317, 4.506023, 12.471155], [3.51604, 3.015853, 11.773218], [5.85317, 1.538109, 11.027344], [3.51604, 5.506963, 10.41516], [5.85317, 4.058381, 9.558944], [3.51604, 2.500078, 9.060628], [5.85317, 1.095904, 7.906533], [3.51604, 4.990976, 7.787877], [1.178911, 3.276907, 22.007312], [3.51604, 1.690925, 22.125969], [1.178911, 0.286751, 23.280063], [3.51604, 4.209502, 23.778379], [1.178911, 2.76092, 24.634595], [3.51604, 1.24872, 25.24678], [1.178911, 5.25203, 25.992654], [3.51604, 3.761861, 26.69059], [1.178911, 2.259478, 27.392755], [3.51604, 0.776285, 28.102519], [5.85317, 4.751072, 0.355355], [8.190299, 3.267878, 1.065118], [5.85317, 1.765496, 1.767283], [8.190299, 0.275326, 2.46522], [5.85317, 4.278636, 3.211094], [8.190299, 2.766436, 3.823278], [5.85317, 1.317854, 4.679494], [8.190299, 5.240605, 5.17781], [5.85317, 3.836431, 6.331905], [8.190299, 2.250449, 6.450561], [1.178911, 0.53638, 20.669997], [8.190299, 4.431452, 20.55134], [1.178911, 3.027278, 19.397246], [8.190299, 1.468975, 18.89893], [1.178911, 0.020393, 18.042714], [8.190299, 3.989247, 17.430529], [1.178911, 2.511503, 16.684655], [8.190299, 1.021334, 15.986719], [1.178911, 5.000005, 15.284554], [8.190299, 3.516812, 14.57479], [1.178911, 2.010545, 13.883083], [8.190299, 0.527351, 13.17332], [1.178911, 4.506023, 12.471155], [8.190299, 3.015853, 11.773218], [1.178911, 1.538109, 11.027344], [8.190299, 5.506963, 10.41516], [1.178911, 4.058381, 9.558944], [8.190299, 2.500078, 9.060628], [1.178911, 1.095904, 7.906533], [8.190299, 4.990976, 7.787877]]}}, {"cell": "Σ11(332) tilt boundary with one Li", "site": "in place of one Ta, with the grains slid, 12 neighbours at 2.58–3.25 Å and the next at 4.32", "energy_from_the_grain_eV": -0.964, "k_mesh": [4, 6, 1], "energy_eV": -785797.4370127034, "stress_GPa": [[-0.2944, -0.0, -0.0], [-0.0, 0.5415, -0.1876], [-0.0, -0.1876, 1.6021]], "total_site_moment_bohr_magnetons": 0.0, "start_made_by": "relaxation in the learned potential PET-OMat", "start_angstrom": {"symbols": ["Ta", "Ta", "Ta", "Ta", "Ta", "Ta", "Ta", "Ta", "Ta", "Ta", "Ta", "Ta", "Ta", "Ta", "Ta", "Ta", "Ta", "Ta", "Ta", "Ta", "Ta", "Ta", "Ta", "Ta", "Ta", "Ta", "Ta", "Ta", "Ta", "Ta", "Ta", "Ta", "Ta", "Ta", "Ta", "Ta", "Ta", "Ta", "Ta", "Ta", "Ta", "Ta", "Ta", "Ta", "Ta", "Ta", "Ta", "Ta", "Ta", "Ta", "Ta", "Ta", "Ta", "Li", "Ta", "Ta", "Ta", "Ta", "Ta", "Ta", "Ta", "Ta", "Ta", "Ta", "Ta", "Ta", "Ta", "Ta", "Ta", "Ta", "Ta", "Ta", "Ta", "Ta", "Ta", "Ta", "Ta", "Ta", "Ta", "Ta"], "cell": [[9.348517, 0.0, 0.0], [0.0, 5.481054, 0.0], [0.0, 0.0, 28.438871]], "positions": [[5.857379, 2.447898, 21.760748], [8.193999, 0.955851, 22.400965], [5.855071, -0.554576, 23.125859], [8.193999, 3.464826, 23.862702], [5.853799, 1.947933, 24.55987], [8.193999, 0.46764, 25.273866], [5.867682, 4.463021, 25.997331], [8.193999, 2.952053, 26.658249], [5.882684, 1.482486, 27.472562], [8.193999, -0.081639, 28.007999], [1.163374, 4.002749, 0.504155], [3.519741, 2.452337, 0.887793], [1.138553, 1.077358, 2.094183], [3.519741, -0.443593, 2.187964], [1.165735, 3.888032, 3.667398], [3.519741, 2.338777, 3.502046], [1.154396, 1.362095, 5.227835], [3.519741, 5.313047, 4.822543], [1.166065, 4.349165, 6.746019], [3.519741, 2.829779, 6.128922], [5.856125, -0.034478, 20.373507], [3.519741, 3.930563, 21.016666], [5.856512, 2.972387, 19.06354], [3.519741, 1.421667, 19.505005], [5.857228, 0.497854, 17.729918], [3.519741, 4.399873, 17.929993], [5.857125, 3.320444, 16.408511], [3.519741, 1.73616, 16.284685], [5.857028, 5.841862, 15.087533], [3.519741, 4.253437, 14.652242], [5.857505, 2.82535, 13.761094], [3.519741, 1.289316, 13.185812], [5.857361, 5.30011, 12.409409], [3.519741, 3.806181, 11.71915], [5.859287, 2.307458, 11.024616], [3.519741, 6.319687, 10.295451], [5.85761, 4.800375, 9.605762], [3.519741, 3.33799, 8.86367], [5.858519, 1.833954, 8.135589], [3.519741, 5.8203, 7.506981], [1.182102, 2.447898, 21.760748], [3.519741, 0.957196, 22.399542], [1.18441, -0.554576, 23.125859], [3.519741, 3.462104, 23.871738], [1.185682, 1.947933, 24.55987], [3.519741, 0.468494, 25.283428], [1.171799, 4.463021, 25.997331], [3.519741, 2.956854, 26.659858], [1.156797, 1.482486, 27.472562], [3.519741, -0.041911, 28.00532], [5.876108, 4.002749, 0.504155], [8.193999, 2.401718, 0.846003], [5.900928, 1.077358, 2.094183], [8.193999, -0.546344, 2.156393], [5.873747, 3.888032, 3.667398], [8.193999, 2.30914, 3.492604], [5.885085, 1.362095, 5.227835], [8.193999, 5.286735, 4.765221], [5.873416, 4.349165, 6.746019], [8.193999, 2.830799, 6.098865], [1.183356, -0.034478, 20.373507], [8.193999, 3.931401, 21.014431], [1.182969, 2.972387, 19.06354], [8.193999, 1.421075, 19.505887], [1.182253, 0.497854, 17.729918], [8.193999, 4.399169, 17.930173], [1.182356, 3.320444, 16.408511], [8.193999, 1.736086, 16.282848], [1.182453, 5.841862, 15.087533], [8.193999, 4.254453, 14.651638], [1.181976, 2.82535, 13.761094], [8.193999, 1.290007, 13.182842], [1.18212, 5.30011, 12.409409], [8.193999, 3.808428, 11.718085], [1.180194, 2.307458, 11.024616], [8.193999, 6.31981, 10.287007], [1.181871, 4.800375, 9.605762], [8.193999, 3.343592, 8.859342], [1.180962, 1.833954, 8.135589], [8.193999, 5.822398, 7.491878]]}, "relaxed_by_dft_angstrom": {"symbols": ["Ta", "Ta", "Ta", "Ta", "Ta", "Ta", "Ta", "Ta", "Ta", "Ta", "Ta", "Ta", "Ta", "Ta", "Ta", "Ta", "Ta", "Ta", "Ta", "Ta", "Ta", "Ta", "Ta", "Ta", "Ta", "Ta", "Ta", "Ta", "Ta", "Ta", "Ta", "Ta", "Ta", "Ta", "Ta", "Ta", "Ta", "Ta", "Ta", "Ta", "Ta", "Ta", "Ta", "Ta", "Ta", "Ta", "Ta", "Ta", "Ta", "Ta", "Ta", "Ta", "Ta", "Li", "Ta", "Ta", "Ta", "Ta", "Ta", "Ta", "Ta", "Ta", "Ta", "Ta", "Ta", "Ta", "Ta", "Ta", "Ta", "Ta", "Ta", "Ta", "Ta", "Ta", "Ta", "Ta", "Ta", "Ta", "Ta", "Ta"], "cell": [[9.348517, 0.0, 0.0], [0.0, 5.481054, 0.0], [0.0, 0.0, 28.438871]], "positions": [[5.859136, 2.465985, 21.744239], [8.193999, 0.977586, 22.447852], [5.855731, -0.529427, 23.154395], [8.193999, 3.466886, 23.857673], [5.856907, 1.958192, 24.560356], [8.193999, 0.469385, 25.264101], [5.866162, 4.458165, 25.993906], [8.193999, 2.954439, 26.652012], [5.881411, 1.471666, 27.453471], [8.193999, -0.060592, 28.025733], [1.165768, 3.999132, 0.516443], [3.519741, 2.488017, 0.89181], [1.109621, 1.103673, 2.102739], [3.519741, -0.359719, 2.19016], [1.15821, 3.89988, 3.687534], [3.519741, 2.380731, 3.487329], [1.157529, 1.352726, 5.256262], [3.519741, 5.304909, 4.794563], [1.171323, 4.327971, 6.732125], [3.519741, 2.805933, 6.130212], [5.85553, -0.020526, 20.37886], [3.519741, 3.949343, 21.014255], [5.854534, 2.990793, 19.018326], [3.519741, 1.431927, 19.543241], [5.855187, 0.515246, 17.737756], [3.519741, 4.403607, 17.907987], [5.857644, 3.29452, 16.398696], [3.519741, 1.705812, 16.309824], [5.859336, 5.796792, 15.118102], [3.519741, 4.234409, 14.639709], [5.85612, 2.792949, 13.765339], [3.519741, 1.279011, 13.159445], [5.856894, 5.289666, 12.405103], [3.519741, 3.801837, 11.709315], [5.86074, 2.304671, 11.003475], [3.519741, 6.305702, 10.293364], [5.859411, 4.802507, 9.594472], [3.519741, 3.319308, 8.884888], [5.861879, 1.817985, 8.176544], [3.519741, 5.80311, 7.493652], [1.180345, 2.465985, 21.744239], [3.519741, 0.978188, 22.453431], [1.183751, -0.529427, 23.154395], [3.519741, 3.468312, 23.869308], [1.182574, 1.958192, 24.560356], [3.519741, 0.465464, 25.273112], [1.173319, 4.458165, 25.993906], [3.519741, 2.948641, 26.65013], [1.15807, 1.471666, 27.453471], [3.519741, -0.036228, 28.011317], [5.873713, 3.999132, 0.516443], [8.193999, 2.432921, 0.855274], [5.92986, 1.103673, 2.102739], [8.193999, -0.549106, 2.14546], [5.881271, 3.89988, 3.687534], [8.193999, 2.313507, 3.481566], [5.881953, 1.352726, 5.256262], [8.193999, 5.287542, 4.702846], [5.868158, 4.327971, 6.732125], [8.193999, 2.828775, 6.092383], [1.183952, -0.020526, 20.37886], [8.193999, 3.95193, 21.001043], [1.184948, 2.990793, 19.018326], [8.193999, 1.433639, 19.537028], [1.184295, 0.515246, 17.737756], [8.193999, 4.410269, 17.896479], [1.181837, 3.29452, 16.398696], [8.193999, 1.703586, 16.306555], [1.180146, 5.796792, 15.118102], [8.193999, 4.229936, 14.63553], [1.183361, 2.792949, 13.765339], [8.193999, 1.276499, 13.158699], [1.182588, 5.289666, 12.405103], [8.193999, 3.804872, 11.71162], [1.178742, 2.304671, 11.003475], [8.193999, 6.309761, 10.28746], [1.18007, 4.802507, 9.594472], [8.193999, 3.323306, 8.875461], [1.177603, 1.817985, 8.176544], [8.193999, 5.809821, 7.468568]]}}, {"cell": "Σ11(332) tilt boundary with one Li", "site": "in place of one Ta, with the grains slid, 14 neighbours at 2.84–3.62 Å and the next at 4.02", "energy_from_the_grain_eV": -0.519, "k_mesh": [4, 6, 1], "energy_eV": -785797.009074414, "stress_GPa": [[-0.8573, -0.0, -0.0], [-0.0, 0.1026, -0.0358], [-0.0, -0.0358, 0.7349]], "total_site_moment_bohr_magnetons": 0.0, "start_made_by": "relaxation in the learned potential PET-OMat", "start_angstrom": {"symbols": ["Ta", "Ta", "Ta", "Ta", "Ta", "Ta", "Ta", "Ta", "Ta", "Ta", "Ta", "Ta", "Ta", "Ta", "Ta", "Ta", "Ta", "Ta", "Ta", "Ta", "Ta", "Ta", "Ta", "Ta", "Ta", "Ta", "Ta", "Ta", "Ta", "Ta", "Ta", "Ta", "Ta", "Ta", "Ta", "Ta", "Ta", "Ta", "Ta", "Ta", "Ta", "Ta", "Ta", "Ta", "Ta", "Ta", "Ta", "Ta", "Ta", "Ta", "Ta", "Ta", "Ta", "Ta", "Ta", "Ta", "Ta", "Ta", "Ta", "Ta", "Ta", "Ta", "Ta", "Ta", "Ta", "Ta", "Ta", "Ta", "Ta", "Ta", "Ta", "Ta", "Ta", "Ta", "Li", "Ta", "Ta", "Ta", "Ta", "Ta"], "cell": [[9.348517, 0.0, 0.0], [0.0, 5.481054, 0.0], [0.0, 0.0, 28.438871]], "positions": [[5.856869, 3.025131, 22.226221], [8.193965, 1.448603, 21.730236], [5.856869, 0.527672, 23.500056], [8.19414, 4.439099, 23.381629], [5.856869, 3.281126, 24.839089], [8.193974, 1.705378, 25.027057], [5.856869, 5.789356, 26.146077], [8.19393, 4.219362, 26.626801], [5.856869, 2.782088, 27.491365], [8.193129, 1.255842, 28.083521], [1.182611, 5.264119, 0.403392], [3.521123, 3.767073, 1.084668], [1.182611, 2.265096, 1.787056], [3.522101, 0.790991, 2.516191], [1.182611, 4.761067, 3.187538], [3.527064, 3.295017, 3.919848], [1.182611, 1.778797, 4.61539], [3.524561, 5.790791, 5.334858], [1.182611, 4.304151, 6.072555], [3.508894, 2.783717, 6.663589], [5.856869, 0.010339, 20.871372], [3.519103, 3.966495, 20.333621], [5.856869, 2.484545, 19.547307], [3.518327, 1.00453, 18.831374], [5.856869, -0.506193, 18.138653], [3.523266, 3.502845, 17.406197], [5.856869, 1.995348, 16.731256], [3.520025, 0.519511, 16.003709], [5.856869, 4.500046, 15.313161], [3.506731, 2.993893, 14.616719], [5.856869, 1.544812, 13.841462], [3.550231, -0.019978, 13.279702], [5.856869, 4.054151, 12.401616], [3.583834, 2.469085, 11.945917], [5.856869, 1.00061, 10.717436], [3.375267, 5.00064, 10.640997], [5.856869, 3.758489, 9.321365], [3.447176, 2.275243, 9.264892], [5.856869, 1.377762, 7.539512], [3.591516, 5.23641, 8.031009], [1.182611, 3.025268, 22.224384], [3.519773, 1.448603, 21.730236], [1.182611, 0.527738, 23.498375], [3.519598, 4.439099, 23.381629], [1.182611, 3.280479, 24.837979], [3.519765, 1.705378, 25.027057], [1.182611, 5.788416, 26.144254], [3.519808, 4.219362, 26.626801], [1.182611, 2.780421, 27.490738], [3.520609, 1.255842, 28.083521], [5.856869, 5.265408, 0.405385], [8.192615, 3.767073, 1.084668], [5.856869, 2.268225, 1.791498], [8.191637, 0.790991, 2.516191], [5.856869, 4.768476, 3.197291], [8.186674, 3.295017, 3.919848], [5.856869, 1.78884, 4.626253], [8.189177, 5.790791, 5.334858], [5.856869, 4.311972, 6.132492], [8.204844, 2.783717, 6.663589], [1.182611, 0.010713, 20.868883], [8.194635, 3.966495, 20.333621], [1.182611, 2.483971, 19.544969], [8.195411, 1.00453, 18.831374], [1.182611, -0.511759, 18.134039], [8.190472, 3.502845, 17.406197], [1.182611, 1.988046, 16.723961], [8.193713, 0.519511, 16.003709], [1.182611, 4.490743, 15.302375], [8.207007, 2.993893, 14.616719], [1.182611, 1.494968, 13.838633], [8.163507, -0.019978, 13.279702], [1.182611, 4.025615, 12.42522], [8.129904, 2.469085, 11.945917], [1.182611, 1.299295, 10.87811], [8.338471, 5.00064, 10.640997], [1.182611, 3.960009, 8.977272], [8.266562, 2.275243, 9.264892], [1.182611, 1.303958, 7.527717], [8.122222, 5.23641, 8.031009]]}, "relaxed_by_dft_angstrom": {"symbols": ["Ta", "Ta", "Ta", "Ta", "Ta", "Ta", "Ta", "Ta", "Ta", "Ta", "Ta", "Ta", "Ta", "Ta", "Ta", "Ta", "Ta", "Ta", "Ta", "Ta", "Ta", "Ta", "Ta", "Ta", "Ta", "Ta", "Ta", "Ta", "Ta", "Ta", "Ta", "Ta", "Ta", "Ta", "Ta", "Ta", "Ta", "Ta", "Ta", "Ta", "Ta", "Ta", "Ta", "Ta", "Ta", "Ta", "Ta", "Ta", "Ta", "Ta", "Ta", "Ta", "Ta", "Ta", "Ta", "Ta", "Ta", "Ta", "Ta", "Ta", "Ta", "Ta", "Ta", "Ta", "Ta", "Ta", "Ta", "Ta", "Ta", "Ta", "Ta", "Ta", "Ta", "Ta", "Li", "Ta", "Ta", "Ta", "Ta", "Ta"], "cell": [[9.348517, 0.0, 0.0], [0.0, 5.481054, 0.0], [0.0, 0.0, 28.438871]], "positions": [[5.856869, 3.012821, 22.246449], [8.194102, 1.457101, 21.740454], [5.856869, 0.525549, 23.519928], [8.194027, 4.420639, 23.38417], [5.856869, 3.278145, 24.856973], [8.193829, 1.689466, 24.97111], [5.856869, 5.770606, 26.132367], [8.194198, 4.210023, 26.622014], [5.856869, 2.763242, 27.484657], [8.194483, 1.248947, 28.095685], [1.182611, 5.251661, 0.40485], [3.519395, 3.762277, 1.100047], [1.182611, 2.260249, 1.80578], [3.519699, 0.77812, 2.512516], [1.182611, 4.751285, 3.202991], [3.524361, 3.271393, 3.917129], [1.182611, 1.757733, 4.629832], [3.526736, 5.758879, 5.309858], [1.182611, 4.280272, 6.034222], [3.516096, 2.766417, 6.679589], [5.856869, 0.006803, 20.890739], [3.517765, 3.977485, 20.276975], [5.856869, 2.498076, 19.532863], [3.517612, 1.011098, 18.831323], [5.856869, -0.490288, 18.13845], [3.52256, 3.506656, 17.420434], [5.856869, 1.998795, 16.734376], [3.52013, 0.52431, 16.019166], [5.856869, 4.500139, 15.327282], [3.50874, 3.012033, 14.623825], [5.856869, 1.553047, 13.849113], [3.560492, 0.020019, 13.262421], [5.856869, 4.088478, 12.40152], [3.584125, 2.512435, 11.941169], [5.856869, 1.051184, 10.716889], [3.388207, 5.005863, 10.642672], [5.856869, 3.786002, 9.266824], [3.451292, 2.271022, 9.293206], [5.856869, 1.359905, 7.549641], [3.591209, 5.231236, 8.040449], [1.182611, 3.013448, 22.248258], [3.519636, 1.457101, 21.740454], [1.182611, 0.524409, 23.524047], [3.519711, 4.420639, 23.38417], [1.182611, 3.273514, 24.859916], [3.519909, 1.689466, 24.97111], [1.182611, 5.771498, 26.133014], [3.51954, 4.210023, 26.622014], [1.182611, 2.761322, 27.486095], [3.519255, 1.248947, 28.095685], [5.856869, 5.253993, 0.403098], [8.194343, 3.762277, 1.100047], [5.856869, 2.262155, 1.806573], [8.19404, 0.77812, 2.512516], [5.856869, 4.760647, 3.200922], [8.189377, 3.271393, 3.917129], [5.856869, 1.770199, 4.622285], [8.187002, 5.758879, 5.309858], [5.856869, 4.281663, 6.062188], [8.197642, 2.766417, 6.679589], [1.182611, 0.007381, 20.891894], [8.195973, 3.977485, 20.276975], [1.182611, 2.497808, 19.530975], [8.196127, 1.011098, 18.831323], [1.182611, -0.494084, 18.127992], [8.191178, 3.506656, 17.420434], [1.182611, 1.996525, 16.720369], [8.193609, 0.52431, 16.019166], [1.182611, 4.505788, 15.308444], [8.204998, 3.012033, 14.623825], [1.182611, 1.533232, 13.844489], [8.153246, 0.020019, 13.262421], [1.182611, 4.081956, 12.421806], [8.129613, 2.512435, 11.941169], [1.182611, 1.30214, 10.856316], [8.325532, 5.005863, 10.642672], [1.182611, 3.983629, 8.996736], [8.262447, 2.271022, 9.293206], [1.182611, 1.276645, 7.567195], [8.122529, 5.231236, 8.040449]]}}, {"cell": "clean Σ5(310) tilt boundary", "k_mesh": [3, 3, 2], "energy_eV": -1073966.1591123475, "stress_GPa": [[4.445, -0.6152, -0.0], [-0.6152, 2.4712, -0.0], [-0.0, -0.0, -0.3537]], "total_site_moment_bohr_magnetons": 0.0, "start_made_by": "relaxation in the learned potential PET-OMat", "start_angstrom": {"symbols": ["Ta", "Ta", "Ta", "Ta", "Ta", "Ta", "Ta", "Ta", "Ta", "Ta", "Ta", "Ta", "Ta", "Ta", "Ta", "Ta", "Ta", "Ta", "Ta", "Ta", "Ta", "Ta", "Ta", "Ta", "Ta", "Ta", "Ta", "Ta", "Ta", "Ta", "Ta", "Ta", "Ta", "Ta", "Ta", "Ta", "Ta", "Ta", "Ta", "Ta", "Ta", "Ta", "Ta", "Ta", "Ta", "Ta", "Ta", "Ta", "Ta", "Ta", "Ta", "Ta", "Ta", "Ta", "Ta", "Ta", "Ta", "Ta", "Ta", "Ta", "Ta", "Ta", "Ta", "Ta", "Ta", "Ta", "Ta", "Ta", "Ta", "Ta", "Ta", "Ta", "Ta", "Ta", "Ta", "Ta", "Ta", "Ta", "Ta", "Ta", "Ta", "Ta", "Ta", "Ta", "Ta", "Ta", "Ta", "Ta", "Ta", "Ta", "Ta", "Ta", "Ta", "Ta", "Ta", "Ta", "Ta", "Ta", "Ta", "Ta", "Ta", "Ta", "Ta", "Ta", "Ta", "Ta", "Ta", "Ta"], "cell": [[9.9156, 0.0, 0.0], [0.0, 10.45196, 0.0], [0.0, 0.0, 19.384134]], "positions": [[1.905677, 3.169323, 15.113275], [3.270764, 1.072866, 16.340495], [3.306898, 4.195458, 17.277204], [1.675744, 2.128927, 18.342843], [9.922451, 0.007897, 19.390489], [3.295758, 3.112848, 1.054], [1.664604, 1.046316, 2.11964], [1.700738, 4.168909, 3.056348], [3.065825, 2.072451, 4.283569], [1.079377, 0.556333, 13.975636], [4.097064, 3.685856, 12.748415], [2.480598, 1.582468, 11.811707], [2.502044, 4.741917, 10.746067], [0.833151, 2.620887, 9.698422], [2.469458, 0.499858, 8.650776], [2.490904, 3.659306, 7.585136], [0.874438, 1.555919, 6.648428], [3.892125, 4.685441, 5.421208], [3.558277, 8.395303, 15.113275], [4.923364, 6.298846, 16.340495], [4.959498, 9.421438, 17.277204], [3.328344, 7.354907, 18.342843], [1.659451, 5.233877, 19.390489], [4.948358, 8.338828, 1.054], [3.317204, 6.272296, 2.11964], [3.353338, 9.394889, 3.056348], [4.718425, 7.298431, 4.283569], [2.731977, 5.782313, 13.975636], [5.749664, 8.911836, 12.748415], [4.133198, 6.808448, 11.811707], [4.154644, 9.967897, 10.746067], [2.485751, 7.846867, 9.698422], [4.122058, 5.725838, 8.650776], [4.143504, 8.885286, 7.585136], [2.527038, 6.781899, 6.648428], [5.544725, 9.911421, 5.421208], [5.210877, 3.169323, 15.113275], [6.575964, 1.072866, 16.340495], [6.612098, 4.195458, 17.277204], [4.980944, 2.128927, 18.342843], [3.312051, 0.007897, 19.390489], [6.600958, 3.112848, 1.054], [4.969804, 1.046316, 2.11964], [5.005938, 4.168909, 3.056348], [6.371025, 2.072451, 4.283569], [4.384577, 0.556333, 13.975636], [7.402264, 3.685856, 12.748415], [5.785798, 1.582468, 11.811707], [5.807244, 4.741917, 10.746067], [4.138351, 2.620887, 9.698422], [5.774658, 0.499858, 8.650776], [5.796104, 3.659306, 7.585136], [4.179638, 1.555919, 6.648428], [7.197325, 4.685441, 5.421208], [6.863477, 8.395303, 15.113275], [8.228564, 6.298846, 16.340495], [8.264698, 9.421438, 17.277204], [6.633544, 7.354907, 18.342843], [4.964651, 5.233877, 19.390489], [8.253558, 8.338828, 1.054], [6.622404, 6.272296, 2.11964], [6.658538, 9.394889, 3.056348], [8.023625, 7.298431, 4.283569], [6.037177, 5.782313, 13.975636], [9.054864, 8.911836, 12.748415], [7.438398, 6.808448, 11.811707], [7.459844, 9.967897, 10.746067], [5.790951, 7.846867, 9.698422], [7.427258, 5.725838, 8.650776], [7.448704, 8.885286, 7.585136], [5.832238, 6.781899, 6.648428], [8.849925, 9.911421, 5.421208], [8.516077, 3.169323, 15.113275], [9.881164, 1.072866, 16.340495], [9.917298, 4.195458, 17.277204], [8.286144, 2.128927, 18.342843], [6.617251, 0.007897, 19.390489], [9.906158, 3.112848, 1.054], [8.275004, 1.046316, 2.11964], [8.311138, 4.168909, 3.056348], [9.676225, 2.072451, 4.283569], [7.689777, 0.556333, 13.975636], [0.791864, 3.685856, 12.748415], [9.090998, 1.582468, 11.811707], [9.112444, 4.741917, 10.746067], [7.443551, 2.620887, 9.698422], [9.079858, 0.499858, 8.650776], [9.101304, 3.659306, 7.585136], [7.484838, 1.555919, 6.648428], [0.586925, 4.685441, 5.421208], [0.253077, 8.395303, 15.113275], [1.618164, 6.298846, 16.340495], [1.654298, 9.421438, 17.277204], [0.023144, 7.354907, 18.342843], [8.269851, 5.233877, 19.390489], [1.643158, 8.338828, 1.054], [9.927604, 6.272296, 2.11964], [0.048138, 9.394889, 3.056348], [1.413225, 7.298431, 4.283569], [9.342377, 5.782313, 13.975636], [2.444464, 8.911836, 12.748415], [0.827998, 6.808448, 11.811707], [0.849444, 9.967897, 10.746067], [9.096151, 7.846867, 9.698422], [0.816858, 5.725838, 8.650776], [0.838304, 8.885286, 7.585136], [9.137438, 6.781899, 6.648428], [2.239525, 9.911421, 5.421208]]}, "relaxed_by_dft_angstrom": {"symbols": ["Ta", "Ta", "Ta", "Ta", "Ta", "Ta", "Ta", "Ta", "Ta", "Ta", "Ta", "Ta", "Ta", "Ta", "Ta", "Ta", "Ta", "Ta", "Ta", "Ta", "Ta", "Ta", "Ta", "Ta", "Ta", "Ta", "Ta", "Ta", "Ta", "Ta", "Ta", "Ta", "Ta", "Ta", "Ta", "Ta", "Ta", "Ta", "Ta", "Ta", "Ta", "Ta", "Ta", "Ta", "Ta", "Ta", "Ta", "Ta", "Ta", "Ta", "Ta", "Ta", "Ta", "Ta", "Ta", "Ta", "Ta", "Ta", "Ta", "Ta", "Ta", "Ta", "Ta", "Ta", "Ta", "Ta", "Ta", "Ta", "Ta", "Ta", "Ta", "Ta", "Ta", "Ta", "Ta", "Ta", "Ta", "Ta", "Ta", "Ta", "Ta", "Ta", "Ta", "Ta", "Ta", "Ta", "Ta", "Ta", "Ta", "Ta", "Ta", "Ta", "Ta", "Ta", "Ta", "Ta", "Ta", "Ta", "Ta", "Ta", "Ta", "Ta", "Ta", "Ta", "Ta", "Ta", "Ta", "Ta"], "cell": [[9.9156, 0.0, 0.0], [0.0, 10.45196, 0.0], [0.0, 0.0, 19.384134]], "positions": [[1.894236, 3.07881, 15.076923], [3.283706, 1.064273, 16.367725], [3.313852, 4.16955, 17.258926], [1.668382, 2.124021, 18.364263], [9.922451, 0.007897, 19.390489], [3.30312, 3.117753, 1.03258], [1.65765, 1.072225, 2.137918], [1.687796, 4.177501, 3.029118], [3.077266, 2.162964, 4.31992], [1.067936, 0.46582, 14.011987], [4.110006, 3.677263, 12.721185], [2.487552, 1.55656, 11.829985], [2.494682, 4.737011, 10.724647], [0.833151, 2.620887, 9.698422], [2.47682, 0.504763, 8.672196], [2.48395, 3.685215, 7.566859], [0.861496, 1.564511, 6.675658], [3.903566, 4.775954, 5.384856], [3.546836, 8.30479, 15.076923], [4.936306, 6.290253, 16.367725], [4.966452, 9.39553, 17.258926], [3.320982, 7.350001, 18.364263], [1.659451, 5.233877, 19.390489], [4.95572, 8.343733, 1.03258], [3.31025, 6.298205, 2.137918], [3.340396, 9.403481, 3.029118], [4.729866, 7.388944, 4.31992], [2.720536, 5.6918, 14.011987], [5.762606, 8.903243, 12.721185], [4.140152, 6.78254, 11.829985], [4.147282, 9.962991, 10.724647], [2.485751, 7.846867, 9.698422], [4.12942, 5.730743, 8.672196], [4.13655, 8.911195, 7.566859], [2.514096, 6.790491, 6.675658], [5.556166, 10.001934, 5.384856], [5.199436, 3.07881, 15.076923], [6.588906, 1.064273, 16.367725], [6.619052, 4.16955, 17.258926], [4.973582, 2.124021, 18.364263], [3.312051, 0.007897, 19.390489], [6.60832, 3.117753, 1.03258], [4.96285, 1.072225, 2.137918], [4.992996, 4.177501, 3.029118], [6.382466, 2.162964, 4.31992], [4.373136, 0.46582, 14.011987], [7.415206, 3.677263, 12.721185], [5.792752, 1.55656, 11.829985], [5.799882, 4.737011, 10.724647], [4.138351, 2.620887, 9.698422], [5.78202, 0.504763, 8.672196], [5.78915, 3.685215, 7.566859], [4.166696, 1.564511, 6.675658], [7.208766, 4.775954, 5.384856], [6.852036, 8.30479, 15.076923], [8.241506, 6.290253, 16.367725], [8.271652, 9.39553, 17.258926], [6.626182, 7.350001, 18.364263], [4.964651, 5.233877, 19.390489], [8.26092, 8.343733, 1.03258], [6.61545, 6.298205, 2.137918], [6.645596, 9.403481, 3.029118], [8.035066, 7.388944, 4.31992], [6.025736, 5.6918, 14.011987], [9.067806, 8.903243, 12.721185], [7.445352, 6.78254, 11.829985], [7.452482, 9.962991, 10.724647], [5.790951, 7.846867, 9.698422], [7.43462, 5.730743, 8.672196], [7.44175, 8.911195, 7.566859], [5.819296, 6.790491, 6.675658], [8.861366, 10.001934, 5.384856], [8.504636, 3.07881, 15.076923], [9.894106, 1.064273, 16.367725], [9.924252, 4.16955, 17.258926], [8.278782, 2.124021, 18.364263], [6.617251, 0.007897, 19.390489], [9.91352, 3.117753, 1.03258], [8.26805, 1.072225, 2.137918], [8.298196, 4.177501, 3.029118], [9.687666, 2.162964, 4.31992], [7.678336, 0.46582, 14.011987], [0.804806, 3.677263, 12.721185], [9.097952, 1.55656, 11.829985], [9.105082, 4.737011, 10.724647], [7.443551, 2.620887, 9.698422], [9.08722, 0.504763, 8.672196], [9.09435, 3.685215, 7.566859], [7.471896, 1.564511, 6.675658], [0.598366, 4.775954, 5.384856], [0.241636, 8.30479, 15.076923], [1.631106, 6.290253, 16.367725], [1.661252, 9.39553, 17.258926], [0.015782, 7.350001, 18.364263], [8.269851, 5.233877, 19.390489], [1.65052, 8.343733, 1.03258], [9.92065, 6.298205, 2.137918], [0.035196, 9.403481, 3.029118], [1.424666, 7.388944, 4.31992], [9.330936, 5.6918, 14.011987], [2.457406, 8.903243, 12.721185], [0.834952, 6.78254, 11.829985], [0.842082, 9.962991, 10.724647], [9.096151, 7.846867, 9.698422], [0.82422, 5.730743, 8.672196], [0.83135, 8.911195, 7.566859], [9.124496, 6.790491, 6.675658], [2.250966, 10.001934, 5.384856]]}}, {"cell": "Σ5(310) tilt boundary with one Li", "site": "interstitial, with like sites only 2.87 Å apart, 9 neighbours at 2.39–3.14 Å and the next at 3.52", "energy_from_the_grain_eV": -0.917, "k_mesh": [3, 3, 2], "energy_eV": -1074170.4915590414, "stress_GPa": [[2.7622, -0.4743, 0.3579], [-0.4743, 1.4695, 0.1278], [0.3579, 0.1278, -1.1064]], "total_site_moment_bohr_magnetons": 0.0, "start_made_by": "relaxation in the learned potential PET-OMat", "start_angstrom": {"symbols": ["Ta", "Ta", "Ta", "Ta", "Ta", "Ta", "Ta", "Ta", "Ta", "Ta", "Ta", "Ta", "Ta", "Ta", "Ta", "Ta", "Ta", "Ta", "Ta", "Ta", "Ta", "Ta", "Ta", "Ta", "Ta", "Ta", "Ta", "Ta", "Ta", "Ta", "Ta", "Ta", "Ta", "Ta", "Ta", "Ta", "Ta", "Ta", "Ta", "Ta", "Ta", "Ta", "Ta", "Ta", "Ta", "Ta", "Ta", "Ta", "Ta", "Ta", "Ta", "Ta", "Ta", "Ta", "Ta", "Ta", "Ta", "Ta", "Ta", "Ta", "Ta", "Ta", "Ta", "Ta", "Ta", "Ta", "Ta", "Ta", "Ta", "Ta", "Ta", "Ta", "Ta", "Ta", "Ta", "Ta", "Ta", "Ta", "Ta", "Ta", "Ta", "Ta", "Ta", "Ta", "Ta", "Ta", "Ta", "Ta", "Ta", "Ta", "Ta", "Ta", "Ta", "Ta", "Ta", "Ta", "Ta", "Ta", "Ta", "Ta", "Ta", "Ta", "Ta", "Ta", "Ta", "Ta", "Ta", "Ta", "Li"], "cell": [[9.9156, 0.0, 0.0], [0.0, 10.45196, 0.0], [0.0, 0.0, 19.384134]], "positions": [[1.934195, 3.066451, 15.070594], [3.319411, 1.079997, 16.380824], [3.356062, 4.188389, 17.25186], [1.720324, 2.151553, 18.345761], [9.980292, -9.9e-05, 19.331056], [3.391803, 3.159681, 1.037894], [1.731392, 1.087798, 2.076009], [1.734129, 4.23254, 2.990175], [2.935141, 2.213181, 4.401439], [1.061152, 0.4615, 14.015857], [4.084769, 3.679101, 12.7315], [2.450058, 1.562376, 11.858874], [2.448545, 4.741807, 10.749772], [0.766053, 2.628763, 9.735949], [2.382729, 0.468572, 8.764469], [2.420627, 3.712132, 7.598002], [0.775493, 1.560279, 6.741815], [3.685932, 5.01128, 5.278818], [3.566229, 8.302959, 15.078154], [4.968736, 6.305267, 16.380445], [4.999915, 9.407127, 17.257468], [3.360275, 7.367846, 18.369871], [1.720363, 5.251614, 19.365362], [5.004706, 8.37651, 1.043192], [3.383966, 6.318005, 2.155171], [3.350828, 9.475522, 3.008615], [4.612974, 7.609429, 4.394813], [2.724342, 5.688972, 14.022419], [5.733451, 8.902522, 12.737588], [4.109852, 6.786873, 11.838917], [4.115487, 9.948118, 10.752411], [2.448797, 7.838025, 9.71709], [4.096657, 5.755986, 8.682425], [4.133048, 8.918471, 7.543151], [2.439005, 6.846209, 6.734644], [5.460098, 10.282208, 5.331735], [5.205093, 3.099965, 15.078024], [6.610115, 1.083813, 16.365797], [6.649948, 4.183774, 17.262041], [5.016925, 2.146968, 18.368662], [3.371819, 0.031466, 19.390866], [6.676115, 3.139323, 1.027508], [5.011999, 1.13286, 2.204859], [5.099933, 4.173488, 3.068306], [7.065244, 1.990637, 3.992631], [4.354635, 0.478096, 14.020742], [7.381511, 3.682407, 12.742402], [5.761145, 1.556064, 11.850945], [5.761976, 4.740956, 10.72805], [4.076483, 2.626265, 9.742735], [5.749573, 0.508013, 8.710586], [5.705758, 3.725938, 7.647378], [3.904254, 1.461723, 6.882266], [7.330099, 4.707767, 5.418872], [6.864704, 8.308889, 15.073629], [8.263446, 6.301143, 16.371831], [8.294817, 9.4053, 17.239921], [6.659984, 7.36599, 18.369407], [5.013397, 5.260397, 19.407534], [8.291498, 8.347205, 1.023397], [6.629395, 6.330948, 2.166508], [6.690069, 9.39643, 3.073269], [8.136143, 7.35912, 4.30031], [5.997886, 5.71278, 14.006814], [9.033002, 8.893509, 12.737757], [7.40819, 6.787745, 11.829314], [7.40937, 9.955045, 10.737607], [5.751844, 7.854123, 9.692503], [7.388245, 5.747981, 8.675295], [7.365779, 8.926935, 7.527081], [5.806042, 6.73616, 6.61877], [8.85664, 10.031137, 5.389975], [8.510302, 3.08617, 15.077655], [9.921723, 1.077545, 16.355205], [9.966551, 4.183342, 17.23335], [8.320168, 2.145103, 18.332518], [6.632195, 0.013115, 19.357366], [9.998056, 3.156245, 0.9697], [8.413747, 1.014014, 1.972038], [8.41232, 4.234931, 2.990051], [9.916641, 2.118383, 4.21441], [7.666755, 0.473944, 14.01527], [0.77216, 3.681848, 12.75381], [9.06098, 1.562448, 11.850032], [9.062718, 4.738756, 10.755642], [7.38876, 2.618778, 9.731289], [9.016281, 0.494724, 8.700752], [9.036044, 3.691204, 7.620959], [7.383894, 1.608532, 6.688833], [0.61817, 4.73246, 5.398472], [0.244901, 8.305979, 15.0788], [1.661985, 6.306162, 16.366463], [1.699577, 9.404719, 17.240488], [0.052697, 7.365666, 18.346413], [8.311788, 5.255266, 19.364946], [1.695745, 8.354387, 1.013997], [9.964859, 6.32312, 2.090469], [0.088513, 9.387411, 3.029229], [1.486023, 7.361638, 4.292781], [9.298876, 5.708675, 14.007729], [2.434011, 8.89482, 12.739529], [0.805868, 6.782327, 11.846762], [0.790163, 9.950956, 10.757913], [9.039506, 7.845046, 9.701023], [0.770056, 5.72555, 8.710607], [0.751696, 8.921409, 7.601469], [9.093869, 6.790412, 6.695911], [2.194203, 9.987352, 5.388051], [5.266824, 2.758509, 5.27281]]}, "relaxed_by_dft_angstrom": {"symbols": ["Ta", "Ta", "Ta", "Ta", "Ta", "Ta", "Ta", "Ta", "Ta", "Ta", "Ta", "Ta", "Ta", "Ta", "Ta", "Ta", "Ta", "Ta", "Ta", "Ta", "Ta", "Ta", "Ta", "Ta", "Ta", "Ta", "Ta", "Ta", "Ta", "Ta", "Ta", "Ta", "Ta", "Ta", "Ta", "Ta", "Ta", "Ta", "Ta", "Ta", "Ta", "Ta", "Ta", "Ta", "Ta", "Ta", "Ta", "Ta", "Ta", "Ta", "Ta", "Ta", "Ta", "Ta", "Ta", "Ta", "Ta", "Ta", "Ta", "Ta", "Ta", "Ta", "Ta", "Ta", "Ta", "Ta", "Ta", "Ta", "Ta", "Ta", "Ta", "Ta", "Ta", "Ta", "Ta", "Ta", "Ta", "Ta", "Ta", "Ta", "Ta", "Ta", "Ta", "Ta", "Ta", "Ta", "Ta", "Ta", "Ta", "Ta", "Ta", "Ta", "Ta", "Ta", "Ta", "Ta", "Ta", "Ta", "Ta", "Ta", "Ta", "Ta", "Ta", "Ta", "Ta", "Ta", "Ta", "Ta", "Li"], "cell": [[9.9156, 0.0, 0.0], [0.0, 10.45196, 0.0], [0.0, 0.0, 19.384134]], "positions": [[2.026619, 3.026802, 15.060195], [3.370178, 1.07779, 16.4069], [3.406279, 4.219099, 17.25376], [1.744793, 2.192342, 18.336957], [10.009309, 0.047669, 19.346448], [3.418369, 3.1975, 1.051542], [1.754164, 1.111869, 2.077394], [1.748996, 4.279557, 3.005224], [2.929129, 2.196655, 4.363618], [1.14946, 0.415909, 14.015273], [4.048274, 3.674996, 12.764436], [2.395941, 1.567478, 11.829929], [2.4191, 4.714285, 10.765023], [0.740981, 2.590215, 9.727565], [2.364626, 0.435474, 8.73177], [2.387619, 3.659683, 7.597667], [0.751429, 1.529161, 6.727999], [3.646488, 4.969856, 5.314613], [3.456592, 8.378597, 15.100113], [4.967059, 6.361434, 16.336773], [5.052628, 9.420963, 17.228719], [3.412644, 7.413762, 18.361095], [1.758038, 5.281975, 19.365607], [5.041775, 8.420203, 1.036432], [3.417172, 6.3394, 2.123864], [3.401723, 9.505959, 3.017138], [4.610925, 7.547836, 4.362342], [2.597037, 5.718297, 14.001304], [5.673014, 8.882599, 12.795213], [4.106404, 6.74453, 11.86421], [4.101453, 9.916233, 10.753984], [2.425375, 7.797429, 9.712746], [4.065084, 5.710209, 8.680031], [4.118937, 8.870109, 7.560086], [2.399698, 6.827857, 6.740067], [5.492085, 10.151323, 5.379648], [5.252144, 3.074103, 15.08135], [6.663136, 1.110429, 16.404769], [6.642421, 4.243007, 17.277666], [5.051171, 2.186109, 18.382601], [3.406422, 0.07026, 19.391923], [6.693941, 3.180646, 1.041977], [5.049293, 1.149413, 2.174125], [5.136191, 4.226557, 3.092904], [7.073438, 1.969474, 3.980875], [4.225447, 0.535852, 13.965748], [7.361117, 3.629436, 12.707288], [5.704688, 1.543364, 11.832409], [5.722616, 4.708302, 10.724819], [4.045706, 2.594943, 9.740104], [5.711237, 0.464585, 8.70106], [5.686144, 3.687019, 7.674282], [3.924274, 1.43906, 6.850742], [7.320486, 4.667383, 5.400037], [6.974122, 8.261204, 15.059628], [8.322686, 6.298773, 16.399054], [8.342567, 9.437953, 17.244525], [6.681872, 7.406621, 18.354491], [5.049614, 5.299437, 19.410258], [8.32216, 8.385446, 1.038005], [6.664918, 6.367555, 2.168978], [6.73087, 9.449599, 3.081701], [8.183854, 7.354765, 4.283131], [6.100094, 5.656132, 14.01675], [9.016353, 8.891119, 12.763496], [7.358994, 6.799082, 11.812835], [7.372705, 9.930409, 10.754865], [5.720781, 7.813767, 9.701993], [7.355767, 5.704136, 8.67685], [7.337821, 8.876584, 7.540476], [5.791965, 6.692369, 6.612691], [8.838395, 10.013541, 5.419931], [8.409833, 3.16373, 15.101516], [9.914673, 1.130174, 16.313846], [10.015221, 4.200292, 17.212184], [8.362165, 2.198986, 18.32551], [6.678064, 0.047872, 19.358746], [10.026504, 3.188353, 0.983054], [8.448565, 1.043006, 1.979642], [8.449081, 4.287757, 2.985522], [9.926861, 2.113493, 4.210861], [7.556247, 0.495184, 13.988045], [0.7138, 3.660417, 12.804046], [9.055425, 1.519697, 11.86198], [9.04445, 4.70949, 10.761375], [7.373204, 2.576778, 9.73418], [8.988935, 0.453277, 8.67824], [9.019686, 3.639627, 7.614325], [7.339955, 1.593, 6.682045], [0.598607, 4.735726, 5.40579], [0.288224, 8.294026, 15.089099], [1.711884, 6.337246, 16.415488], [1.692629, 9.461896, 17.261015], [0.087005, 7.410937, 18.363247], [8.342114, 5.294576, 19.374243], [1.72707, 8.402049, 1.03178], [10.006767, 6.360179, 2.085609], [0.136241, 9.430502, 3.06588], [1.543953, 7.35956, 4.267094], [9.172704, 5.767321, 13.948274], [2.410595, 8.844959, 12.702178], [0.749435, 6.767559, 11.822272], [0.75335, 9.918575, 10.737903], [9.009068, 7.816888, 9.693142], [0.742117, 5.679297, 8.697946], [0.717509, 8.881551, 7.590071], [9.041382, 6.748711, 6.709732], [2.203447, 9.967081, 5.39766], [5.246962, 2.825008, 5.266911]]}}, {"cell": "Σ5(310) tilt boundary with one Li", "site": "in place of one Ta, 0.1 Å from site 2, 11 neighbours at 2.65–3.30 Å and the next at 3.65", "energy_from_the_grain_eV": -0.665, "k_mesh": [3, 3, 2], "energy_eV": -1064225.9286673944, "stress_GPa": [[4.3941, -0.4162, 0.1657], [-0.4162, 2.4953, 0.1062], [0.1657, 0.1062, 0.2541]], "total_site_moment_bohr_magnetons": 0.0, "start_made_by": "relaxation in the learned potential PET-OMat", "start_angstrom": {"symbols": ["Ta", "Ta", "Ta", "Ta", "Ta", "Ta", "Ta", "Ta", "Ta", "Ta", "Ta", "Ta", "Ta", "Ta", "Ta", "Ta", "Li", "Ta", "Ta", "Ta", "Ta", "Ta", "Ta", "Ta", "Ta", "Ta", "Ta", "Ta", "Ta", "Ta", "Ta", "Ta", "Ta", "Ta", "Ta", "Ta", "Ta", "Ta", "Ta", "Ta", "Ta", "Ta", "Ta", "Ta", "Ta", "Ta", "Ta", "Ta", "Ta", "Ta", "Ta", "Ta", "Ta", "Ta", "Ta", "Ta", "Ta", "Ta", "Ta", "Ta", "Ta", "Ta", "Ta", "Ta", "Ta", "Ta", "Ta", "Ta", "Ta", "Ta", "Ta", "Ta", "Ta", "Ta", "Ta", "Ta", "Ta", "Ta", "Ta", "Ta", "Ta", "Ta", "Ta", "Ta", "Ta", "Ta", "Ta", "Ta", "Ta", "Ta", "Ta", "Ta", "Ta", "Ta", "Ta", "Ta", "Ta", "Ta", "Ta", "Ta", "Ta", "Ta", "Ta", "Ta", "Ta", "Ta", "Ta", "Ta"], "cell": [[9.9156, 0.0, 0.0], [0.0, 10.45196, 0.0], [0.0, 0.0, 19.384134]], "positions": [[1.903972, 3.082223, 15.082004], [3.291731, 1.064261, 16.377339], [3.320827, 4.168627, 17.274714], [1.679965, 2.123293, 18.3809], [9.934582, 0.010889, 19.407963], [3.317408, 3.113959, 1.059048], [1.659133, 1.091672, 2.178546], [1.724426, 4.144351, 3.104299], [3.286742, 2.091821, 4.243158], [1.064183, 0.474079, 14.015609], [4.099118, 3.675111, 12.719302], [2.478258, 1.551323, 11.81593], [2.478132, 4.727606, 10.70922], [0.820958, 2.627671, 9.717328], [2.466364, 0.485893, 8.694142], [2.380972, 3.669051, 7.506813], [0.833936, 1.523058, 6.712815], [3.916673, 4.752961, 5.402724], [3.556451, 8.305029, 15.078763], [4.943734, 6.287992, 16.376091], [4.976233, 9.393043, 17.263822], [3.330483, 7.348314, 18.375293], [1.670544, 5.233826, 19.407272], [4.969654, 8.337274, 1.039401], [3.312538, 6.290457, 2.157531], [3.344879, 9.423382, 3.048398], [4.686607, 7.418204, 4.340341], [2.721705, 5.695749, 14.016641], [5.757649, 8.903615, 12.723001], [4.126063, 6.777909, 11.823127], [4.138168, 9.956403, 10.730732], [2.475436, 7.856204, 9.691262], [4.108055, 5.722399, 8.658107], [4.126457, 8.907144, 7.562725], [2.503701, 6.777154, 6.675151], [5.491162, 10.067958, 5.362446], [5.197203, 3.0857, 15.08086], [6.59691, 1.065856, 16.368908], [6.629955, 4.16549, 17.265748], [4.986128, 2.120973, 18.368], [3.320381, 0.00435, 19.393336], [6.625411, 3.11397, 1.031493], [5.010856, 1.048749, 2.124927], [5.016328, 4.178578, 3.041261], [6.470054, 2.152423, 4.299713], [4.36405, 0.473524, 14.013987], [7.406194, 3.675205, 12.727998], [5.78424, 1.554126, 11.835138], [5.782115, 4.734576, 10.72579], [4.105263, 2.620562, 9.679052], [5.77165, 0.502924, 8.687312], [5.765807, 3.694869, 7.574181], [4.144631, 1.583612, 6.712068], [7.276922, 4.754309, 5.418557], [6.861265, 8.302506, 15.077551], [8.250725, 6.289212, 16.377682], [8.278792, 9.395204, 17.266825], [6.635866, 7.348773, 18.373139], [4.975159, 5.23457, 19.403748], [8.270168, 8.337298, 1.045612], [6.617091, 6.303643, 2.148488], [6.661262, 9.376169, 3.05596], [8.118128, 7.360543, 4.304717], [6.014239, 5.698939, 14.009324], [9.062132, 8.897359, 12.721284], [7.43683, 6.781134, 11.825488], [7.440859, 9.960895, 10.725379], [5.775066, 7.842462, 9.694753], [7.403061, 5.73542, 8.680441], [7.416399, 8.945868, 7.556992], [5.816332, 6.788257, 6.662789], [8.803827, 10.03476, 5.337686], [8.515532, 3.078633, 15.080228], [9.903847, 1.064866, 16.379012], [9.93659, 4.167177, 17.269474], [8.293073, 2.122902, 18.373117], [6.632015, 0.00213, 19.39443], [9.946067, 3.12033, 1.058364], [8.300901, 1.079548, 2.171339], [8.303161, 4.16624, 3.020449], [9.689278, 2.249066, 4.40134], [7.689822, 0.465579, 14.01702], [0.795959, 3.677105, 12.730703], [9.085952, 1.552874, 11.822681], [9.089756, 4.72959, 10.719371], [7.430884, 2.616693, 9.703068], [9.090063, 0.516615, 8.668725], [9.098828, 3.695991, 7.585384], [7.458945, 1.579982, 6.697826], [0.443439, 4.917451, 5.335465], [0.244586, 8.31028, 15.080115], [1.639736, 6.292576, 16.375871], [1.66987, 9.393526, 17.269993], [0.026427, 7.349469, 18.376885], [8.286371, 5.229491, 19.395648], [1.660106, 8.345917, 1.042691], [9.953118, 6.283742, 2.153869], [0.042792, 9.427612, 3.041692], [1.422736, 7.461886, 4.337099], [9.327113, 5.698697, 14.014961], [2.448518, 8.897969, 12.728446], [0.826364, 6.776963, 11.825216], [0.832128, 9.963857, 10.716104], [9.08427, 7.867568, 9.690223], [0.817436, 5.719353, 8.67397], [0.832179, 8.925089, 7.55348], [9.091352, 6.832481, 6.728994], [2.281571, 10.029136, 5.424221]]}, "relaxed_by_dft_angstrom": {"symbols": ["Ta", "Ta", "Ta", "Ta", "Ta", "Ta", "Ta", "Ta", "Ta", "Ta", "Ta", "Ta", "Ta", "Ta", "Ta", "Ta", "Li", "Ta", "Ta", "Ta", "Ta", "Ta", "Ta", "Ta", "Ta", "Ta", "Ta", "Ta", "Ta", "Ta", "Ta", "Ta", "Ta", "Ta", "Ta", "Ta", "Ta", "Ta", "Ta", "Ta", "Ta", "Ta", "Ta", "Ta", "Ta", "Ta", "Ta", "Ta", "Ta", "Ta", "Ta", "Ta", "Ta", "Ta", "Ta", "Ta", "Ta", "Ta", "Ta", "Ta", "Ta", "Ta", "Ta", "Ta", "Ta", "Ta", "Ta", "Ta", "Ta", "Ta", "Ta", "Ta", "Ta", "Ta", "Ta", "Ta", "Ta", "Ta", "Ta", "Ta", "Ta", "Ta", "Ta", "Ta", "Ta", "Ta", "Ta", "Ta", "Ta", "Ta", "Ta", "Ta", "Ta", "Ta", "Ta", "Ta", "Ta", "Ta", "Ta", "Ta", "Ta", "Ta", "Ta", "Ta", "Ta", "Ta", "Ta", "Ta"], "cell": [[9.9156, 0.0, 0.0], [0.0, 10.45196, 0.0], [0.0, 0.0, 19.384134]], "positions": [[1.98091, 3.053677, 15.084509], [3.333265, 1.076695, 16.423353], [3.316279, 4.220005, 17.296117], [1.704437, 2.15601, 18.402761], [9.957745, 0.048376, 19.415247], [3.334619, 3.14616, 1.080023], [1.69738, 1.125202, 2.182096], [1.796656, 4.191288, 3.160656], [3.371074, 2.078786, 4.224163], [0.984591, 0.521954, 13.967791], [4.086449, 3.620599, 12.682567], [2.418361, 1.546693, 11.779702], [2.441728, 4.692692, 10.703742], [0.785508, 2.596975, 9.688584], [2.438223, 0.435309, 8.681937], [2.326884, 3.639373, 7.409841], [0.794353, 1.45518, 6.729385], [3.984012, 4.725956, 5.407177], [3.607492, 8.274717, 15.063308], [4.984674, 6.292649, 16.391064], [5.023862, 9.40919, 17.250228], [3.34866, 7.379485, 18.361586], [1.704684, 5.261497, 19.410211], [4.994993, 8.368273, 1.052471], [3.322989, 6.330199, 2.166706], [3.363708, 9.462586, 3.056052], [4.700132, 7.427391, 4.334698], [2.839418, 5.629221, 14.03271], [5.71462, 8.903524, 12.775082], [4.089942, 6.776003, 11.809493], [4.114913, 9.923778, 10.752118], [2.448451, 7.804815, 9.693482], [4.071885, 5.682892, 8.637348], [4.09927, 8.864541, 7.584121], [2.502433, 6.752439, 6.649667], [5.467966, 10.055867, 5.391218], [5.081801, 3.162896, 15.116547], [6.588597, 1.104397, 16.318017], [6.660498, 4.176666, 17.258252], [5.031154, 2.158259, 18.358662], [3.357754, 0.032077, 19.39127], [6.662452, 3.145136, 1.030296], [5.058847, 1.064085, 2.109967], [5.050259, 4.218865, 3.022334], [6.473424, 2.16122, 4.288985], [4.22241, 0.519504, 13.982427], [7.362458, 3.665888, 12.743228], [5.777432, 1.515912, 11.847787], [5.759046, 4.703087, 10.710619], [4.068827, 2.584375, 9.662366], [5.7368, 0.469859, 8.689164], [5.753064, 3.650016, 7.579069], [4.09049, 1.555875, 6.721914], [7.276652, 4.741806, 5.443936], [6.955078, 8.266619, 15.079479], [8.293617, 6.295026, 16.427014], [8.271232, 9.446319, 17.288255], [6.659649, 7.379615, 18.390792], [5.001111, 5.267114, 19.408869], [8.289296, 8.369907, 1.059337], [6.64589, 6.338109, 2.141436], [6.699533, 9.414992, 3.092531], [8.189955, 7.347734, 4.276089], [5.947121, 5.736533, 13.974875], [9.067936, 8.841622, 12.684813], [7.378878, 6.775358, 11.804872], [7.400437, 9.932494, 10.730678], [5.742623, 7.818246, 9.699877], [7.371698, 5.704786, 8.677817], [7.385807, 8.937123, 7.563543], [5.794644, 6.777314, 6.673655], [8.823807, 10.011352, 5.326537], [8.571178, 3.048865, 15.061884], [9.942102, 1.067129, 16.395042], [9.986067, 4.182423, 17.261025], [8.311344, 2.15687, 18.365408], [6.66034, 0.033718, 19.395469], [9.985956, 3.150402, 1.088614], [8.320406, 1.109687, 2.1758], [8.325739, 4.223588, 3.03837], [9.702282, 2.255528, 4.409492], [7.810929, 0.398069, 14.025885], [0.751744, 3.675614, 12.77591], [9.047785, 1.558296, 11.803851], [9.066415, 4.703973, 10.726467], [7.402235, 2.582912, 9.698604], [9.045924, 0.467268, 8.665148], [9.078179, 3.656594, 7.579401], [7.433566, 1.539045, 6.690023], [0.377487, 4.937431, 5.344837], [0.129839, 8.389928, 15.120797], [1.631675, 6.332039, 16.32958], [1.701223, 9.406611, 17.26065], [0.070897, 7.382014, 18.36947], [8.325785, 5.251276, 19.395736], [1.693573, 8.38318, 1.030615], [10.004236, 6.298794, 2.129692], [0.08598, 9.46631, 3.02089], [1.367433, 7.47859, 4.341263], [9.198408, 5.738906, 13.991194], [2.400819, 8.882419, 12.749612], [0.831322, 6.724565, 11.841484], [0.813734, 9.934443, 10.707864], [9.065459, 7.828159, 9.69709], [0.803115, 5.669203, 8.650609], [0.823609, 8.87867, 7.557535], [9.034775, 6.832391, 6.749576], [2.294588, 10.005999, 5.454214]]}}, {"cell": "Σ5(310) tilt boundary with one Li", "site": "in place of one Ta, 0.2 Å from site 1, with like sites only 2.94 Å apart, 12 neighbours at 2.63–3.50 Å and the next at 3.78", "energy_from_the_grain_eV": -0.514, "k_mesh": [3, 3, 2], "energy_eV": -1064225.7796607134, "stress_GPa": [[4.1541, -0.3861, -0.0197], [-0.3861, 2.4105, 0.0617], [-0.0197, 0.0617, 0.193]], "total_site_moment_bohr_magnetons": 0.0, "start_made_by": "relaxation in the learned potential PET-OMat", "start_angstrom": {"symbols": ["Ta", "Ta", "Ta", "Ta", "Ta", "Ta", "Ta", "Ta", "Ta", "Ta", "Ta", "Ta", "Ta", "Ta", "Ta", "Ta", "Ta", "Ta", "Ta", "Ta", "Ta", "Ta", "Ta", "Ta", "Ta", "Ta", "Ta", "Ta", "Ta", "Ta", "Ta", "Ta", "Ta", "Ta", "Ta", "Ta", "Ta", "Ta", "Ta", "Ta", "Ta", "Ta", "Ta", "Ta", "Ta", "Ta", "Ta", "Ta", "Ta", "Ta", "Ta", "Ta", "Ta", "Ta", "Ta", "Ta", "Ta", "Ta", "Ta", "Ta", "Ta", "Ta", "Ta", "Ta", "Ta", "Ta", "Ta", "Ta", "Ta", "Ta", "Ta", "Ta", "Ta", "Ta", "Ta", "Ta", "Ta", "Ta", "Ta", "Ta", "Ta", "Ta", "Ta", "Ta", "Ta", "Ta", "Ta", "Ta", "Ta", "Ta", "Ta", "Ta", "Ta", "Ta", "Ta", "Ta", "Ta", "Ta", "Ta", "Li", "Ta", "Ta", "Ta", "Ta", "Ta", "Ta", "Ta", "Ta"], "cell": [[9.9156, 0.0, 0.0], [0.0, 10.45196, 0.0], [0.0, 0.0, 19.384134]], "positions": [[2.019622, 2.982567, 15.021564], [3.295166, 1.06588, 16.401494], [3.309326, 4.188567, 17.245975], [1.659123, 2.136626, 18.371694], [9.909715, 0.014797, 19.400513], [3.295153, 3.129202, 1.033746], [1.649708, 1.082187, 2.143876], [1.682614, 4.186901, 3.030009], [3.07278, 2.173624, 4.334133], [1.106073, 0.396999, 14.047977], [4.143989, 3.644853, 12.69963], [2.477614, 1.561639, 11.861109], [2.491842, 4.727835, 10.743273], [0.843344, 2.616688, 9.730838], [2.484361, 0.505487, 8.691742], [2.493592, 3.680639, 7.57682], [0.871143, 1.559675, 6.68703], [3.932726, 4.767949, 5.402571], [3.497084, 8.311754, 15.106788], [4.939298, 6.309283, 16.382409], [4.940191, 9.410733, 17.288628], [3.291581, 7.350055, 18.358921], [1.648941, 5.24071, 19.374497], [4.944957, 8.347886, 1.035964], [3.29678, 6.310133, 2.135978], [3.330504, 9.408112, 3.028971], [4.719539, 7.402058, 4.326734], [2.865263, 5.621709, 14.025505], [5.770098, 8.889886, 12.722698], [4.151502, 6.784689, 11.798127], [4.154925, 9.969055, 10.736277], [2.496198, 7.84244, 9.703402], [4.140471, 5.725038, 8.666069], [4.148772, 8.90687, 7.57433], [2.523472, 6.783591, 6.672893], [5.555503, 10.008096, 5.394898], [5.213045, 3.111969, 15.070617], [6.576526, 1.081073, 16.38155], [6.643194, 4.199919, 17.251714], [4.976254, 2.147247, 18.381695], [3.298072, 0.015693, 19.403738], [6.604349, 3.130901, 1.036323], [4.956441, 1.080702, 2.148739], [4.985494, 4.192466, 3.025134], [6.362375, 2.18559, 4.337623], [4.356652, 0.462104, 14.028226], [7.410697, 3.689355, 12.737856], [5.818105, 1.545034, 11.846625], [5.817687, 4.735056, 10.719828], [4.148116, 2.611019, 9.709615], [5.797956, 0.503932, 8.684034], [5.809113, 3.678484, 7.576527], [4.175292, 1.564504, 6.688758], [7.229719, 4.769114, 5.398989], [6.739312, 8.365775, 15.152866], [8.241423, 6.29446, 16.307319], [8.252912, 9.40158, 17.269987], [6.62737, 7.354041, 18.353826], [4.957951, 5.245604, 19.39174], [8.248105, 8.349138, 1.035009], [6.609565, 6.30909, 2.13548], [6.637547, 9.40675, 3.037265], [8.043302, 7.389144, 4.321263], [5.940829, 5.748096, 13.998971], [9.062774, 8.89906, 12.732483], [7.445662, 6.770106, 11.819412], [7.467344, 9.952968, 10.74374], [5.804174, 7.850217, 9.695192], [7.445406, 5.732222, 8.684871], [7.454577, 8.911098, 7.574867], [5.834541, 6.788179, 6.673661], [8.889466, 9.987727, 5.402289], [8.510141, 3.048234, 15.082613], [9.879113, 1.078303, 16.365015], [9.933758, 4.168875, 17.230026], [8.274756, 2.139044, 18.369694], [6.609681, 0.020936, 19.406758], [9.908497, 3.129146, 1.031373], [8.257887, 1.083769, 2.145585], [8.295946, 4.187795, 3.027961], [9.682065, 2.172927, 4.334246], [7.682914, 0.475601, 14.034358], [0.798684, 3.739636, 12.771449], [9.132016, 1.57003, 11.87509], [9.121041, 4.720946, 10.736218], [7.461625, 2.614705, 9.72481], [9.098885, 0.505053, 8.691494], [9.108909, 3.677208, 7.579502], [7.486978, 1.556711, 6.679131], [0.608628, 4.773294, 5.398941], [0.167172, 8.363047, 15.148816], [1.625123, 6.284765, 16.323756], [1.633551, 9.39729, 17.259387], [-0.011099, 7.336216, 18.321048], [8.262951, 5.245649, 19.372915], [1.636502, 8.345004, 1.026597], [9.914349, 6.304597, 2.126629], [0.024881, 9.410047, 3.023164], [1.404414, 7.403691, 4.328294], [9.26713, 5.751519, 13.923428], [2.453914, 8.865298, 12.721222], [0.870158, 6.766378, 11.814974], [0.852069, 9.946114, 10.748868], [9.111998, 7.840032, 9.718658], [0.839282, 5.730681, 8.691266], [0.845225, 8.907747, 7.577677], [9.134287, 6.787111, 6.683876], [2.261199, 10.000095, 5.395851]]}, "relaxed_by_dft_angstrom": {"symbols": ["Ta", "Ta", "Ta", "Ta", "Ta", "Ta", "Ta", "Ta", "Ta", "Ta", "Ta", "Ta", "Ta", "Ta", "Ta", "Ta", "Ta", "Ta", "Ta", "Ta", "Ta", "Ta", "Ta", "Ta", "Ta", "Ta", "Ta", "Ta", "Ta", "Ta", "Ta", "Ta", "Ta", "Ta", "Ta", "Ta", "Ta", "Ta", "Ta", "Ta", "Ta", "Ta", "Ta", "Ta", "Ta", "Ta", "Ta", "Ta", "Ta", "Ta", "Ta", "Ta", "Ta", "Ta", "Ta", "Ta", "Ta", "Ta", "Ta", "Ta", "Ta", "Ta", "Ta", "Ta", "Ta", "Ta", "Ta", "Ta", "Ta", "Ta", "Ta", "Ta", "Ta", "Ta", "Ta", "Ta", "Ta", "Ta", "Ta", "Ta", "Ta", "Ta", "Ta", "Ta", "Ta", "Ta", "Ta", "Ta", "Ta", "Ta", "Ta", "Ta", "Ta", "Ta", "Ta", "Ta", "Ta", "Ta", "Ta", "Li", "Ta", "Ta", "Ta", "Ta", "Ta", "Ta", "Ta", "Ta"], "cell": [[9.9156, 0.0, 0.0], [0.0, 10.45196, 0.0], [0.0, 0.0, 19.384134]], "positions": [[2.119627, 2.946769, 15.025699], [3.326676, 1.011447, 16.417832], [3.335911, 4.165764, 17.27641], [1.64922, 2.11675, 18.33956], [9.916738, -0.002488, 19.380768], [3.295746, 3.104722, 1.048973], [1.639712, 1.073463, 2.150468], [1.703398, 4.159699, 3.061802], [3.167208, 2.119894, 4.303099], [1.279321, 0.314841, 14.058824], [4.125733, 3.671211, 12.712641], [2.455639, 1.593076, 11.842999], [2.465231, 4.744893, 10.772931], [0.829369, 2.630528, 9.744802], [2.45865, 0.518671, 8.684974], [2.463703, 3.69874, 7.57791], [0.887669, 1.555981, 6.655705], [3.920522, 4.773547, 5.39581], [3.484937, 8.334659, 15.104744], [4.927418, 6.298946, 16.365951], [4.973311, 9.390295, 17.302655], [3.323293, 7.34831, 18.370182], [1.660387, 5.219244, 19.373555], [4.972162, 8.330929, 1.038404], [3.310414, 6.284519, 2.138538], [3.329076, 9.416103, 3.008895], [4.66551, 7.419639, 4.333478], [2.747969, 5.661627, 13.999356], [5.753765, 8.901438, 12.708696], [4.154223, 6.773915, 11.80298], [4.148747, 9.98504, 10.718416], [2.489006, 7.858496, 9.70053], [4.133278, 5.730375, 8.669407], [4.153674, 8.902637, 7.580581], [2.514093, 6.795342, 6.686462], [5.495549, 10.032001, 5.390156], [5.191648, 3.112397, 15.108998], [6.588643, 1.052677, 16.416089], [6.622904, 4.21086, 17.290731], [4.984133, 2.133847, 18.392343], [3.303542, 0.003314, 19.405209], [6.620833, 3.113929, 1.033079], [4.989851, 1.054133, 2.13251], [4.997274, 4.172236, 3.033482], [6.396379, 2.147683, 4.315741], [4.332477, 0.508648, 13.983287], [7.402479, 3.69283, 12.714627], [5.774003, 1.585397, 11.792385], [5.802507, 4.764612, 10.722896], [4.124385, 2.645597, 9.702406], [5.795754, 0.508516, 8.69054], [5.804968, 3.694134, 7.583571], [4.155259, 1.586232, 6.709179], [7.273741, 4.732966, 5.411676], [6.723549, 8.378711, 15.130896], [8.243059, 6.285553, 16.288878], [8.306062, 9.372173, 17.226928], [6.650234, 7.343492, 18.340183], [4.974031, 5.237406, 19.404353], [8.262458, 8.331813, 1.034879], [6.614722, 6.299783, 2.146602], [6.66299, 9.388273, 3.060005], [8.110839, 7.349054, 4.305241], [5.954717, 5.732646, 13.985533], [9.014667, 8.948695, 12.841683], [7.447305, 6.81232, 11.838237], [7.484503, 9.977639, 10.772252], [5.799382, 7.864421, 9.697502], [7.433752, 5.748394, 8.681067], [7.442763, 8.92393, 7.578034], [5.840373, 6.787685, 6.652636], [8.867843, 10.008006, 5.38601], [8.319028, 3.137463, 15.145344], [9.865035, 1.093258, 16.256595], [9.929718, 4.15615, 17.207737], [8.313456, 2.125188, 18.332181], [6.641927, 0.001855, 19.391707], [9.927505, 3.111581, 1.024954], [8.281268, 1.058335, 2.125532], [8.295494, 4.193043, 3.008933], [9.612169, 2.196207, 4.34142], [7.459655, 0.598475, 13.965761], [0.747663, 3.756416, 12.851075], [9.142071, 1.581168, 11.926385], [9.13069, 4.73591, 10.758436], [7.462414, 2.631411, 9.730086], [9.100594, 0.520361, 8.694986], [9.118617, 3.671242, 7.595737], [7.477034, 1.567624, 6.693186], [0.531632, 4.802639, 5.389625], [0.410753, 8.233998, 15.067356], [1.674372, 6.249609, 16.396785], [1.617131, 9.400991, 17.256221], [-0.001659, 7.322512, 18.32773], [8.281135, 5.231623, 19.370152], [1.641067, 8.332438, 1.024032], [9.945338, 6.275903, 2.118343], [0.039957, 9.387642, 3.027997], [1.434191, 7.372447, 4.316813], [9.193478, 5.796176, 13.881996], [2.494583, 8.838671, 12.671818], [0.811926, 6.813154, 11.837232], [0.821077, 9.969502, 10.762531], [9.088555, 7.863881, 9.728657], [0.828649, 5.746848, 8.714959], [0.831066, 8.924194, 7.585254], [9.116643, 6.805278, 6.708245], [2.323802, 9.956904, 5.415936]]}}, {"cell": "clean Σ5(210) tilt boundary", "k_mesh": [3, 5, 2], "energy_eV": -835308.8032134116, "stress_GPa": [[0.7953, 0.0157, -0.1755], [0.0157, 1.0416, 0.3076], [-0.1755, 0.3076, 0.9779]], "total_site_moment_bohr_magnetons": 0.0, "start_made_by": "relaxation in the learned potential PET-OMat", "start_angstrom": {"symbols": ["Ta", "Ta", "Ta", "Ta", "Ta", "Ta", "Ta", "Ta", "Ta", "Ta", "Ta", "Ta", "Ta", "Ta", "Ta", "Ta", "Ta", "Ta", "Ta", "Ta", "Ta", "Ta", "Ta", "Ta", "Ta", "Ta", "Ta", "Ta", "Ta", "Ta", "Ta", "Ta", "Ta", "Ta", "Ta", "Ta", "Ta", "Ta", "Ta", "Ta", "Ta", "Ta", "Ta", "Ta", "Ta", "Ta", "Ta", "Ta", "Ta", "Ta", "Ta", "Ta", "Ta", "Ta", "Ta", "Ta", "Ta", "Ta", "Ta", "Ta", "Ta", "Ta", "Ta", "Ta", "Ta", "Ta", "Ta", "Ta", "Ta", "Ta", "Ta", "Ta", "Ta", "Ta", "Ta", "Ta", "Ta", "Ta", "Ta", "Ta", "Ta", "Ta", "Ta", "Ta"], "cell": [[9.9156, 0.0, 0.0], [0.0, 7.390652, -0.0], [-0.110173, -1.354953, 21.16825]], "positions": [[2.331821, 5.720113, 16.46456], [0.707757, 3.437848, 17.27122], [2.367544, 1.198331, 17.72173], [0.707716, -0.966713, 18.577754], [2.358245, 4.180233, 19.387665], [0.709623, 1.94522, 20.054784], [2.362654, -0.242961, 20.779695], [0.817582, 6.259807, 0.418793], [2.470614, 4.071626, 1.143704], [0.821991, 1.836613, 1.810823], [2.47252, 6.983559, 2.620734], [0.812692, 4.818515, 3.476759], [2.47248, 2.578999, 3.927269], [0.848415, 0.296733, 4.733928], [2.388651, 2.924441, 15.149951], [0.732901, 0.554519, 15.19056], [2.448808, 5.698879, 13.828199], [0.764346, 3.420771, 13.027837], [2.407358, 1.151519, 12.613244], [0.765947, 6.351472, 11.695096], [2.420421, 4.150055, 10.894097], [0.759815, 1.866792, 10.304392], [2.41429, -0.334626, 9.503392], [0.772878, 4.865328, 8.585244], [2.41589, 2.596075, 8.170651], [0.731429, 0.317967, 7.370289], [2.447335, 5.462327, 6.007928], [0.791585, 3.092405, 6.048538], [5.637021, 5.720113, 16.46456], [4.012957, 3.437848, 17.27122], [5.672744, 1.198331, 17.72173], [4.012916, -0.966713, 18.577754], [5.663445, 4.180233, 19.387665], [4.014823, 1.94522, 20.054784], [5.667854, -0.242961, 20.779695], [4.122782, 6.259807, 0.418793], [5.775814, 4.071626, 1.143704], [4.127191, 1.836613, 1.810823], [5.77772, 6.983559, 2.620734], [4.117892, 4.818515, 3.476759], [5.77768, 2.578999, 3.927269], [4.153615, 0.296733, 4.733928], [5.693851, 2.924441, 15.149951], [4.038101, 0.554519, 15.19056], [5.754008, 5.698879, 13.828199], [4.069546, 3.420771, 13.027837], [5.712558, 1.151519, 12.613244], [4.071147, 6.351472, 11.695096], [5.725621, 4.150055, 10.894097], [4.065015, 1.866792, 10.304392], [5.71949, -0.334626, 9.503392], [4.078078, 4.865328, 8.585244], [5.72109, 2.596075, 8.170651], [4.036629, 0.317967, 7.370289], [5.752535, 5.462327, 6.007928], [4.096785, 3.092405, 6.048538], [8.942221, 5.720113, 16.46456], [7.318157, 3.437848, 17.27122], [8.977944, 1.198331, 17.72173], [7.318116, -0.966713, 18.577754], [8.968645, 4.180233, 19.387665], [7.320023, 1.94522, 20.054784], [8.973054, -0.242961, 20.779695], [7.427982, 6.259807, 0.418793], [9.081014, 4.071626, 1.143704], [7.432391, 1.836613, 1.810823], [9.08292, 6.983559, 2.620734], [7.423092, 4.818515, 3.476759], [9.08288, 2.578999, 3.927269], [7.458815, 0.296733, 4.733928], [8.999051, 2.924441, 15.149951], [7.343301, 0.554519, 15.19056], [9.059208, 5.698879, 13.828199], [7.374746, 3.420771, 13.027837], [9.017758, 1.151519, 12.613244], [7.376347, 6.351472, 11.695096], [9.030821, 4.150055, 10.894097], [7.370215, 1.866792, 10.304392], [9.02469, -0.334626, 9.503392], [7.383278, 4.865328, 8.585244], [9.02629, 2.596075, 8.170651], [7.341829, 0.317967, 7.370289], [9.057735, 5.462327, 6.007928], [7.401985, 3.092405, 6.048538]]}, "relaxed_by_dft_angstrom": {"symbols": ["Ta", "Ta", "Ta", "Ta", "Ta", "Ta", "Ta", "Ta", "Ta", "Ta", "Ta", "Ta", "Ta", "Ta", "Ta", "Ta", "Ta", "Ta", "Ta", "Ta", "Ta", "Ta", "Ta", "Ta", "Ta", "Ta", "Ta", "Ta", "Ta", "Ta", "Ta", "Ta", "Ta", "Ta", "Ta", "Ta", "Ta", "Ta", "Ta", "Ta", "Ta", "Ta", "Ta", "Ta", "Ta", "Ta", "Ta", "Ta", "Ta", "Ta", "Ta", "Ta", "Ta", "Ta", "Ta", "Ta", "Ta", "Ta", "Ta", "Ta", "Ta", "Ta", "Ta", "Ta", "Ta", "Ta", "Ta", "Ta", "Ta", "Ta", "Ta", "Ta", "Ta", "Ta", "Ta", "Ta", "Ta", "Ta", "Ta", "Ta", "Ta", "Ta", "Ta", "Ta"], "cell": [[9.9156, 0.0, 0.0], [0.0, 7.390652, 0.0], [-0.110173, -1.354953, 21.16825]], "positions": [[2.364726, 5.75536, 16.463257], [0.719216, 3.47511, 17.212908], [2.372584, 1.212873, 17.732911], [0.716067, -0.950375, 18.573926], [2.365039, 4.183487, 19.363281], [0.711628, 1.952813, 20.061091], [2.363083, -0.239271, 20.784407], [0.817154, 6.256117, 0.414081], [2.468608, 4.064034, 1.137398], [0.815198, 1.833359, 1.835207], [2.464169, 6.967221, 2.624562], [0.807653, 4.803973, 3.465577], [2.461021, 2.541736, 3.985581], [0.815511, 0.261486, 4.735232], [2.391079, 2.833322, 15.153283], [0.73687, 0.506057, 15.173899], [2.424393, 5.732761, 13.83112], [0.758031, 3.450797, 13.090516], [2.407962, 1.176406, 12.5863], [0.762352, 6.370511, 11.702015], [2.417459, 4.134384, 10.928939], [0.762777, 1.882463, 10.269549], [2.417885, -0.353665, 9.496474], [0.772275, 4.84044, 8.612188], [2.422205, 2.56605, 8.107973], [0.755844, 0.284086, 7.367368], [2.443366, 5.51079, 6.024589], [0.789157, 3.183525, 6.045205], [5.669926, 5.75536, 16.463257], [4.024416, 3.47511, 17.212908], [5.677784, 1.212873, 17.732911], [4.021267, -0.950375, 18.573926], [5.670239, 4.183487, 19.363281], [4.016828, 1.952813, 20.061091], [5.668283, -0.239271, 20.784407], [4.122354, 6.256117, 0.414081], [5.773808, 4.064034, 1.137398], [4.120398, 1.833359, 1.835207], [5.769369, 6.967221, 2.624562], [4.112853, 4.803973, 3.465577], [5.766221, 2.541736, 3.985581], [4.120711, 0.261486, 4.735232], [5.696279, 2.833322, 15.153283], [4.04207, 0.506057, 15.173899], [5.729593, 5.732761, 13.83112], [4.063231, 3.450797, 13.090516], [5.713162, 1.176406, 12.5863], [4.067552, 6.370511, 11.702015], [5.722659, 4.134384, 10.928939], [4.067977, 1.882463, 10.269549], [5.723085, -0.353665, 9.496474], [4.077475, 4.84044, 8.612188], [5.727405, 2.56605, 8.107973], [4.061044, 0.284086, 7.367368], [5.748566, 5.51079, 6.024589], [4.094357, 3.183525, 6.045205], [8.975126, 5.75536, 16.463257], [7.329616, 3.47511, 17.212908], [8.982984, 1.212873, 17.732911], [7.326467, -0.950375, 18.573926], [8.975439, 4.183487, 19.363281], [7.322028, 1.952813, 20.061091], [8.973483, -0.239271, 20.784407], [7.427554, 6.256117, 0.414081], [9.079008, 4.064034, 1.137398], [7.425598, 1.833359, 1.835207], [9.074569, 6.967221, 2.624562], [7.418053, 4.803973, 3.465577], [9.071421, 2.541736, 3.985581], [7.425911, 0.261486, 4.735232], [9.001479, 2.833322, 15.153283], [7.34727, 0.506057, 15.173899], [9.034793, 5.732761, 13.83112], [7.368431, 3.450797, 13.090516], [9.018362, 1.176406, 12.5863], [7.372752, 6.370511, 11.702015], [9.027859, 4.134384, 10.928939], [7.373177, 1.882463, 10.269549], [9.028285, -0.353665, 9.496474], [7.382675, 4.84044, 8.612188], [9.032605, 2.56605, 8.107973], [7.366244, 0.284086, 7.367368], [9.053766, 5.51079, 6.024589], [7.399557, 3.183525, 6.045205]]}}, {"cell": "Σ5(210) tilt boundary with one Li", "site": "interstitial, 9 neighbours at 2.44–2.86 Å and the next at 3.61", "energy_from_the_grain_eV": -0.859, "k_mesh": [3, 5, 2], "energy_eV": -835513.0685369363, "stress_GPa": [[-0.5744, 0.002, -0.2186], [0.002, 0.2589, 0.3375], [-0.2186, 0.3375, -0.1014]], "total_site_moment_bohr_magnetons": 0.0, "start_made_by": "relaxation in the learned potential PET-OMat", "start_angstrom": {"symbols": ["Ta", "Ta", "Ta", "Ta", "Ta", "Ta", "Ta", "Ta", "Ta", "Ta", "Ta", "Ta", "Ta", "Ta", "Ta", "Ta", "Ta", "Ta", "Ta", "Ta", "Ta", "Ta", "Ta", "Ta", "Ta", "Ta", "Ta", "Ta", "Ta", "Ta", "Ta", "Ta", "Ta", "Ta", "Ta", "Ta", "Ta", "Ta", "Ta", "Ta", "Ta", "Ta", "Ta", "Ta", "Ta", "Ta", "Ta", "Ta", "Ta", "Ta", "Ta", "Ta", "Ta", "Ta", "Ta", "Ta", "Ta", "Ta", "Ta", "Ta", "Ta", "Ta", "Ta", "Ta", "Ta", "Ta", "Ta", "Ta", "Ta", "Ta", "Ta", "Ta", "Ta", "Ta", "Ta", "Ta", "Ta", "Ta", "Ta", "Ta", "Ta", "Ta", "Ta", "Ta", "Li"], "cell": [[9.9156, 0.0, 0.0], [0.0, 7.390652, 0.0], [-0.110173, -1.354953, 21.16825]], "positions": [[2.345154, 5.760028, 16.476442], [0.710766, 3.470094, 17.216149], [2.366609, 1.203872, 17.728082], [0.702924, -0.962158, 18.577713], [2.350365, 4.162539, 19.356423], [0.696633, 1.93035, 20.054442], [2.346262, -0.261062, 20.776994], [0.791383, 6.222918, 0.400008], [2.449462, 4.023688, 1.11898], [0.793264, 1.797997, 1.827255], [2.463249, 6.919225, 2.560252], [0.786433, 4.769293, 3.458325], [2.439708, 2.505416, 3.98017], [0.940017, 0.17695, 4.669376], [2.390742, 2.843053, 15.165913], [0.738621, 0.524591, 15.164062], [2.427828, 5.763633, 13.863073], [0.771641, 3.506225, 13.1043], [2.415494, 1.235556, 12.608589], [0.758166, 6.437135, 11.728784], [2.43422, 4.212867, 10.956641], [0.783219, 1.950265, 10.296058], [2.464125, -0.277718, 9.627872], [0.792299, 4.91537, 8.618411], [2.460885, 2.656862, 8.150801], [1.143252, 0.259384, 7.415763], [2.486109, 5.428614, 5.931378], [0.787696, 3.232474, 6.060991], [5.650042, 5.759603, 16.47522], [4.017974, 3.469682, 17.212703], [5.673195, 1.204211, 17.72777], [4.010066, -0.965032, 18.578217], [5.660131, 4.16248, 19.356363], [4.004729, 1.929149, 20.045336], [5.656915, -0.261083, 20.776921], [4.1075, 6.220691, 0.382303], [5.76307, 4.02354, 1.118951], [4.100817, 1.809279, 1.817441], [5.730805, 6.917968, 2.559445], [4.099749, 4.737962, 3.429312], [5.745238, 2.503979, 3.981211], [4.072557, 0.207326, 4.736847], [5.708948, 2.843538, 15.16619], [4.04986, 0.513916, 15.136073], [5.767402, 5.76513, 13.863156], [4.081728, 3.505352, 13.122914], [5.741769, 1.235881, 12.608395], [4.087237, 6.439877, 11.795873], [5.746159, 4.212942, 10.955788], [4.093453, 1.98581, 10.330665], [5.727448, -0.27736, 9.625627], [4.094358, 4.915486, 8.620874], [5.740463, 2.656374, 8.149704], [4.115309, 0.309944, 7.43828], [5.707504, 5.427724, 5.929752], [4.094819, 3.081364, 6.055593], [8.956197, 5.761927, 16.467942], [7.324244, 3.472697, 17.215691], [8.977005, 1.206192, 17.731896], [7.316644, -0.962252, 18.577496], [8.963066, 4.164401, 19.361235], [7.312534, 1.930364, 20.054307], [8.95919, -0.264895, 20.778405], [7.423905, 6.222792, 0.399724], [9.063832, 4.031838, 1.138263], [7.4077, 1.79753, 1.827605], [9.055843, 6.939839, 2.626872], [7.41405, 4.76788, 3.458283], [9.050892, 2.467101, 3.977845], [7.206638, 0.174056, 4.664858], [9.006627, 2.857302, 15.161488], [7.359246, 0.524472, 15.162497], [9.056841, 5.770179, 13.84386], [7.391304, 3.506799, 13.102806], [9.035903, 1.236503, 12.597819], [7.414668, 6.43668, 11.728716], [9.048176, 4.209054, 10.925724], [7.402562, 1.950586, 10.295648], [9.051576, -0.276168, 9.418994], [7.394276, 4.915054, 8.617238], [9.058107, 2.588399, 8.154602], [7.090541, 0.260041, 7.409315], [9.053973, 5.590112, 6.057917], [7.404435, 3.231086, 6.060628], [9.056606, 1.019865, 6.166505]]}, "relaxed_by_dft_angstrom": {"symbols": ["Ta", "Ta", "Ta", "Ta", "Ta", "Ta", "Ta", "Ta", "Ta", "Ta", "Ta", "Ta", "Ta", "Ta", "Ta", "Ta", "Ta", "Ta", "Ta", "Ta", "Ta", "Ta", "Ta", "Ta", "Ta", "Ta", "Ta", "Ta", "Ta", "Ta", "Ta", "Ta", "Ta", "Ta", "Ta", "Ta", "Ta", "Ta", "Ta", "Ta", "Ta", "Ta", "Ta", "Ta", "Ta", "Ta", "Ta", "Ta", "Ta", "Ta", "Ta", "Ta", "Ta", "Ta", "Ta", "Ta", "Ta", "Ta", "Ta", "Ta", "Ta", "Ta", "Ta", "Ta", "Ta", "Ta", "Ta", "Ta", "Ta", "Ta", "Ta", "Ta", "Ta", "Ta", "Ta", "Ta", "Ta", "Ta", "Ta", "Ta", "Ta", "Ta", "Ta", "Ta", "Li"], "cell": [[9.9156, 0.0, 0.0], [0.0, 7.390652, 0.0], [-0.110173, -1.354953, 21.16825]], "positions": [[2.356941, 5.727117, 16.458261], [0.719488, 3.451528, 17.230351], [2.37328, 1.189036, 17.731453], [0.71393, -0.972888, 18.570333], [2.3628, 4.16668, 19.3615], [0.705859, 1.934279, 20.056977], [2.357107, -0.254077, 20.770827], [0.799116, 6.242064, 0.409176], [2.460822, 4.051191, 1.123972], [0.805373, 1.822765, 1.819649], [2.481898, 6.945798, 2.556929], [0.800699, 4.797895, 3.474044], [2.466744, 2.542091, 3.949922], [0.998078, 0.196456, 4.684013], [2.386411, 2.840283, 15.170155], [0.736453, 0.523229, 15.166643], [2.419592, 5.777279, 13.838849], [0.75506, 3.513798, 13.118979], [2.404168, 1.238184, 12.603003], [0.747292, 6.437073, 11.713229], [2.415499, 4.194866, 10.967434], [0.762414, 1.946609, 10.292637], [2.449331, -0.300721, 9.58011], [0.770305, 4.896, 8.619962], [2.450673, 2.645785, 8.174728], [1.03787, 0.286918, 7.422227], [2.493261, 5.402237, 6.02637], [0.816019, 3.164187, 6.055401], [5.674169, 5.726844, 16.457382], [4.025224, 3.450319, 17.22202], [5.678024, 1.189528, 17.731855], [4.020794, -0.970008, 18.564461], [5.670859, 4.16708, 19.3612], [4.01572, 1.9356, 20.047138], [5.670715, -0.253943, 20.770392], [4.119341, 6.23712, 0.373244], [5.776394, 4.051714, 1.12366], [4.115636, 1.828759, 1.803959], [5.742071, 6.946171, 2.549504], [4.109965, 4.760835, 3.460809], [5.749692, 2.540111, 3.951185], [4.107829, 0.211565, 4.711409], [5.705184, 2.841144, 15.170299], [4.04537, 0.51435, 15.173446], [5.726956, 5.779177, 13.837636], [4.065191, 3.507981, 13.130503], [5.726442, 1.238076, 12.603555], [4.071319, 6.43376, 11.757714], [5.73235, 4.194083, 10.966884], [4.075905, 1.957454, 10.324812], [5.707203, -0.301224, 9.574726], [4.083962, 4.86645, 8.63659], [5.717493, 2.645479, 8.176428], [4.079787, 0.283083, 7.395051], [5.698671, 5.401604, 6.040153], [4.097139, 3.019167, 6.054807], [8.97477, 5.734173, 16.452806], [7.331525, 3.452206, 17.230075], [8.983427, 1.191883, 17.732767], [7.327516, -0.972299, 18.569742], [8.974376, 4.166426, 19.366241], [7.325023, 1.934833, 20.056984], [8.971918, -0.256145, 20.779766], [7.44302, 6.241575, 0.406637], [9.076713, 4.05328, 1.149563], [7.427306, 1.82293, 1.819119], [9.072194, 6.97231, 2.647479], [7.4203, 4.796857, 3.475021], [9.064828, 2.53445, 3.949106], [7.20978, 0.185042, 4.672715], [9.003343, 2.858701, 15.16989], [7.354099, 0.523211, 15.169958], [9.029837, 5.795113, 13.826181], [7.375424, 3.513752, 13.118428], [9.023035, 1.246836, 12.58995], [7.393951, 6.43655, 11.710571], [9.032132, 4.201658, 10.93707], [7.388796, 1.94574, 10.292722], [9.034458, -0.286643, 9.449373], [7.395714, 4.896967, 8.6207], [9.042342, 2.625962, 8.154945], [7.129303, 0.290482, 7.412029], [9.055578, 5.559692, 6.044449], [7.375442, 3.167332, 6.059006], [9.050315, 1.031813, 6.093094]]}}, {"cell": "Σ5(210) tilt boundary with one Li", "site": "in place of one Ta, 0.1 Å from site 2, 12 neighbours at 2.69–3.30 Å and the next at 4.41", "energy_from_the_grain_eV": -0.79, "k_mesh": [3, 5, 2], "energy_eV": -825568.7013734683, "stress_GPa": [[1.408, 0.0026, -0.1911], [0.0026, 1.5511, 0.3126], [-0.1911, 0.3126, 1.5091]], "total_site_moment_bohr_magnetons": 0.0, "start_made_by": "relaxation in the learned potential PET-OMat", "start_angstrom": {"symbols": ["Ta", "Ta", "Ta", "Ta", "Ta", "Ta", "Ta", "Ta", "Ta", "Ta", "Ta", "Ta", "Ta", "Ta", "Ta", "Ta", "Ta", "Ta", "Ta", "Ta", "Ta", "Ta", "Ta", "Ta", "Ta", "Ta", "Ta", "Li", "Ta", "Ta", "Ta", "Ta", "Ta", "Ta", "Ta", "Ta", "Ta", "Ta", "Ta", "Ta", "Ta", "Ta", "Ta", "Ta", "Ta", "Ta", "Ta", "Ta", "Ta", "Ta", "Ta", "Ta", "Ta", "Ta", "Ta", "Ta", "Ta", "Ta", "Ta", "Ta", "Ta", "Ta", "Ta", "Ta", "Ta", "Ta", "Ta", "Ta", "Ta", "Ta", "Ta", "Ta", "Ta", "Ta", "Ta", "Ta", "Ta", "Ta", "Ta", "Ta", "Ta", "Ta", "Ta", "Ta"], "cell": [[9.9156, 0.0, 0.0], [0.0, 7.390652, 0.0], [-0.110173, -1.354953, 21.16825]], "positions": [[2.348673, 5.753416, 16.465382], [0.713567, 3.468718, 17.221173], [2.368297, 1.205113, 17.742324], [0.708255, -0.960682, 18.592655], [2.356629, 4.174468, 19.377565], [0.703768, 1.945754, 20.079027], [2.35583, -0.246511, 20.802462], [0.80769, 6.248774, 0.423319], [2.456873, 4.049533, 1.176284], [0.802212, 1.829177, 1.878193], [2.452476, 6.964124, 2.643154], [0.800642, 4.809435, 3.487452], [2.419133, 2.538613, 4.020322], [0.78405, 0.245353, 4.722952], [2.395177, 2.83799, 15.155144], [0.74169, 0.508736, 15.166078], [2.452024, 5.730434, 13.827556], [0.773105, 3.437907, 13.081981], [2.423385, 1.164369, 12.580151], [0.778183, 6.355661, 11.690806], [2.432117, 4.106367, 10.907458], [0.782039, 1.864553, 10.236864], [2.436923, -0.370448, 9.468399], [0.782859, 4.836367, 8.612077], [2.406455, 2.565799, 8.082798], [0.801941, 0.277964, 7.374988], [2.450431, 5.615487, 6.065392], [0.79444, 3.301542, 6.045303], [5.654724, 5.751267, 16.465328], [4.018646, 3.468477, 17.220985], [5.673926, 1.205729, 17.741826], [4.014286, -0.958667, 18.588567], [5.661685, 4.173849, 19.379018], [4.006542, 1.94426, 20.078211], [5.659034, -0.244466, 20.809764], [4.111497, 6.246586, 0.432674], [5.764442, 4.056104, 1.154514], [4.111293, 1.831285, 1.86442], [5.757123, 6.95623, 2.643946], [4.089138, 4.78879, 3.488106], [5.753599, 2.543791, 4.02455], [4.077995, 0.295779, 4.737077], [5.701043, 2.835011, 15.156185], [4.046481, 0.506884, 15.174499], [5.757592, 5.727104, 13.826199], [4.077022, 3.439866, 13.084906], [5.725266, 1.165835, 12.572049], [4.082882, 6.352665, 11.682976], [5.738679, 4.111124, 10.927583], [4.090965, 1.865382, 10.251047], [5.741655, -0.374264, 9.471621], [4.076146, 4.816491, 8.612662], [5.748137, 2.56779, 8.07991], [4.088762, 0.32989, 7.36238], [5.750714, 5.559757, 6.056509], [4.069259, 3.272495, 6.052941], [8.959718, 5.752301, 16.465219], [7.324337, 3.467912, 17.221233], [8.979817, 1.204488, 17.742103], [7.318029, -0.959252, 18.58913], [8.966519, 4.174068, 19.377871], [7.316395, 1.943997, 20.078669], [8.962494, -0.246768, 20.802806], [7.419415, 6.246376, 0.433122], [9.072069, 4.049353, 1.177449], [7.41015, 1.831527, 1.865933], [9.061832, 6.96385, 2.643641], [7.427228, 4.78782, 3.488072], [9.090823, 2.540138, 4.021758], [7.407443, 0.299133, 4.737404], [9.006698, 2.836862, 15.155374], [7.35172, 0.506374, 15.172058], [9.063073, 5.728588, 13.827835], [7.385243, 3.438816, 13.084535], [9.027912, 1.163912, 12.579519], [7.389379, 6.352859, 11.683379], [9.045646, 4.106304, 10.907396], [7.387158, 1.864973, 10.251438], [9.047377, -0.370442, 9.468268], [7.408674, 4.816743, 8.612696], [9.087481, 2.56354, 8.083657], [7.423479, 0.326359, 7.362839], [9.050548, 5.616256, 6.066121], [7.431374, 3.274071, 6.051212]]}, "relaxed_by_dft_angstrom": {"symbols": ["Ta", "Ta", "Ta", "Ta", "Ta", "Ta", "Ta", "Ta", "Ta", "Ta", "Ta", "Ta", "Ta", "Ta", "Ta", "Ta", "Ta", "Ta", "Ta", "Ta", "Ta", "Ta", "Ta", "Ta", "Ta", "Ta", "Ta", "Li", "Ta", "Ta", "Ta", "Ta", "Ta", "Ta", "Ta", "Ta", "Ta", "Ta", "Ta", "Ta", "Ta", "Ta", "Ta", "Ta", "Ta", "Ta", "Ta", "Ta", "Ta", "Ta", "Ta", "Ta", "Ta", "Ta", "Ta", "Ta", "Ta", "Ta", "Ta", "Ta", "Ta", "Ta", "Ta", "Ta", "Ta", "Ta", "Ta", "Ta", "Ta", "Ta", "Ta", "Ta", "Ta", "Ta", "Ta", "Ta", "Ta", "Ta", "Ta", "Ta", "Ta", "Ta", "Ta", "Ta"], "cell": [[9.9156, 0.0, 0.0], [0.0, 7.390652, 0.0], [-0.110173, -1.354953, 21.16825]], "positions": [[2.370792, 5.754758, 16.472401], [0.722529, 3.470894, 17.216846], [2.375306, 1.206662, 17.738478], [0.717987, -0.958363, 18.588733], [2.365633, 4.175441, 19.373454], [0.712855, 1.950885, 20.076815], [2.363729, -0.243534, 20.798714], [0.818505, 6.259462, 0.41487], [2.467358, 4.051353, 1.169137], [0.815367, 1.829213, 1.869768], [2.467398, 6.971629, 2.632041], [0.808098, 4.811576, 3.470422], [2.43821, 2.563921, 4.00237], [0.812548, 0.230997, 4.733545], [2.39165, 2.831656, 15.153004], [0.74062, 0.499778, 15.158828], [2.416067, 5.716636, 13.837003], [0.759279, 3.432756, 13.079154], [2.415323, 1.168035, 12.578938], [0.763949, 6.370699, 11.714162], [2.419107, 4.119768, 10.913892], [0.768169, 1.876433, 10.24009], [2.428285, -0.354369, 9.503918], [0.775495, 4.843063, 8.620708], [2.399421, 2.58149, 8.095991], [0.769999, 0.237628, 7.389406], [2.460098, 5.551097, 6.034242], [0.791825, 3.251691, 6.048823], [5.672331, 5.749825, 16.47679], [4.026855, 3.467782, 17.220053], [5.68018, 1.204756, 17.734037], [4.022159, -0.960106, 18.589318], [5.671794, 4.174604, 19.374254], [4.015433, 1.946984, 20.074821], [5.669746, -0.243376, 20.802133], [4.119438, 6.25071, 0.42952], [5.774646, 4.064335, 1.154358], [4.131682, 1.826397, 1.850122], [5.770221, 6.961477, 2.635539], [4.103997, 4.798055, 3.474722], [5.764653, 2.54815, 4.006118], [4.093721, 0.308775, 4.745873], [5.698675, 2.828296, 15.160928], [4.046031, 0.501905, 15.140732], [5.726776, 5.725497, 13.840929], [4.06501, 3.436233, 13.089229], [5.717278, 1.173659, 12.575803], [4.068987, 6.362822, 11.707462], [5.724745, 4.130667, 10.92925], [4.083281, 1.876031, 10.259221], [5.727895, -0.362831, 9.49531], [4.067345, 4.826816, 8.618659], [5.734452, 2.574288, 8.102148], [4.054334, 0.33068, 7.371947], [5.749588, 5.548294, 6.040671], [4.078375, 3.222832, 6.055363], [8.975789, 5.755511, 16.472045], [7.333495, 3.468267, 17.2199], [8.985523, 1.207246, 17.738916], [7.329363, -0.959186, 18.588721], [8.978132, 4.1755, 19.373752], [7.326015, 1.947161, 20.074518], [8.974926, -0.24343, 20.798838], [7.43216, 6.250556, 0.428964], [9.081652, 4.051521, 1.170198], [7.415362, 1.826944, 1.851437], [9.072091, 6.97272, 2.631174], [7.430031, 4.796577, 3.475935], [9.096258, 2.56495, 4.001673], [7.446139, 0.311871, 4.74456], [9.006417, 2.832959, 15.153142], [7.352346, 0.503642, 15.148614], [9.03416, 5.717215, 13.836744], [7.369731, 3.435427, 13.088417], [9.018662, 1.167162, 12.579539], [7.375126, 6.361925, 11.705248], [9.03173, 4.119582, 10.914366], [7.367748, 1.875362, 10.260666], [9.028279, -0.355236, 9.502517], [7.396781, 4.828572, 8.619775], [9.064355, 2.580172, 8.095139], [7.401405, 0.328505, 7.37025], [9.040007, 5.552365, 6.041608], [7.420516, 3.224544, 6.050734]]}}, {"cell": "Σ5(210) tilt boundary with one Li", "site": "in place of one Ta, 0.1 Å from site 3, with like sites only 2.63 Å apart, 12 neighbours at 2.62–3.40 Å and the next at 4.28", "energy_from_the_grain_eV": -0.704, "k_mesh": [3, 5, 2], "energy_eV": -825568.6205329732, "stress_GPa": [[1.2259, 0.0035, -0.2243], [0.0035, 1.603, 0.2375], [-0.2243, 0.2375, 1.2461]], "total_site_moment_bohr_magnetons": 0.0, "start_made_by": "relaxation in the learned potential PET-OMat", "start_angstrom": {"symbols": ["Ta", "Ta", "Ta", "Ta", "Ta", "Ta", "Ta", "Ta", "Ta", "Ta", "Ta", "Ta", "Ta", "Ta", "Ta", "Ta", "Ta", "Ta", "Ta", "Ta", "Ta", "Ta", "Ta", "Ta", "Ta", "Ta", "Ta", "Ta", "Ta", "Ta", "Ta", "Ta", "Ta", "Ta", "Ta", "Ta", "Ta", "Ta", "Ta", "Ta", "Ta", "Ta", "Ta", "Ta", "Ta", "Ta", "Ta", "Ta", "Ta", "Ta", "Ta", "Ta", "Ta", "Ta", "Ta", "Ta", "Ta", "Ta", "Ta", "Ta", "Ta", "Ta", "Ta", "Ta", "Ta", "Ta", "Ta", "Ta", "Ta", "Li", "Ta", "Ta", "Ta", "Ta", "Ta", "Ta", "Ta", "Ta", "Ta", "Ta", "Ta", "Ta", "Ta", "Ta"], "cell": [[9.9156, 0.0, 0.0], [0.0, 7.390652, 0.0], [-0.110173, -1.354953, 21.16825]], "positions": [[2.352111, 5.763675, 16.462703], [0.714129, 3.486485, 17.217187], [2.36797, 1.22691, 17.744794], [0.707299, -0.932539, 18.577542], [2.355551, 4.198634, 19.374258], [0.701867, 1.971849, 20.077392], [2.35201, -0.216787, 20.79272], [0.812853, 6.271118, 0.413702], [2.456891, 4.083204, 1.164239], [0.80343, 1.854769, 1.856206], [2.449685, 6.976273, 2.639149], [0.776459, 4.832051, 3.496455], [2.444915, 2.506158, 4.010234], [0.718665, 0.205336, 4.738713], [2.397126, 2.836834, 15.15857], [0.74066, 0.508445, 15.192194], [2.455459, 5.730245, 13.829176], [0.774491, 3.436055, 13.09136], [2.422189, 1.15688, 12.590178], [0.776397, 6.34956, 11.689896], [2.436029, 4.103594, 10.938138], [0.783531, 1.849725, 10.26526], [2.439662, -0.38141, 9.494747], [0.792901, 4.80894, 8.635269], [2.446019, 2.553831, 8.092545], [0.811542, 0.270014, 7.374214], [2.443755, 5.513433, 6.057033], [0.769565, 3.1796, 6.039212], [5.657252, 5.763858, 16.460671], [4.018936, 3.48661, 17.217921], [5.671936, 1.227137, 17.74496], [4.014053, -0.932325, 18.577961], [5.659259, 4.198229, 19.365238], [4.008017, 1.971901, 20.077728], [5.655426, -0.223716, 20.798609], [4.104556, 6.271402, 0.414381], [5.762519, 4.099006, 1.184667], [4.100535, 1.854496, 1.855627], [5.758333, 7.004424, 2.565961], [4.123398, 4.833012, 3.496111], [5.771502, 2.534179, 3.983708], [4.140458, 0.207357, 4.738751], [5.702938, 2.837947, 15.15758], [4.046294, 0.50871, 15.194358], [5.759138, 5.732214, 13.826838], [4.080979, 3.436655, 13.091211], [5.731375, 1.159005, 12.587156], [4.090495, 6.349429, 11.689115], [5.740261, 4.101278, 10.933042], [4.090243, 1.850074, 10.265244], [5.761101, -0.380865, 9.453947], [4.084784, 4.809622, 8.635901], [5.755172, 2.53335, 8.097951], [4.101564, 0.273065, 7.370536], [5.725778, 5.512459, 6.188378], [4.121634, 3.18217, 6.03861], [8.962631, 5.763584, 16.460505], [7.324361, 3.485897, 17.219945], [8.979402, 1.227006, 17.744496], [7.318412, -0.931853, 18.573198], [8.968167, 4.19827, 19.364831], [7.312725, 1.976254, 20.067674], [8.964736, -0.223762, 20.798238], [7.416761, 6.273943, 0.410497], [9.068172, 4.098421, 1.183861], [7.411011, 1.87542, 1.821387], [9.056901, 7.003252, 2.564201], [7.411119, 4.84654, 3.505991], [9.033096, 2.530436, 3.987645], [7.386333, 0.258378, 4.641762], [9.00594, 2.837215, 15.157369], [7.350939, 0.508539, 15.196273], [9.066163, 5.730916, 13.827226], [7.385375, 3.439183, 13.089597], [9.028277, 1.158883, 12.587158], [7.391065, 6.347235, 11.682137], [9.047565, 4.101117, 10.933496], [7.394794, 1.846149, 10.257194], [9.032443, -0.380696, 9.455431], [7.397263, 4.83217, 8.633588], [9.051822, 2.533336, 8.096485], [7.415888, 0.309435, 7.272839], [9.076202, 5.510235, 6.185781], [7.400736, 3.274142, 6.074357]]}, "relaxed_by_dft_angstrom": {"symbols": ["Ta", "Ta", "Ta", "Ta", "Ta", "Ta", "Ta", "Ta", "Ta", "Ta", "Ta", "Ta", "Ta", "Ta", "Ta", "Ta", "Ta", "Ta", "Ta", "Ta", "Ta", "Ta", "Ta", "Ta", "Ta", "Ta", "Ta", "Ta", "Ta", "Ta", "Ta", "Ta", "Ta", "Ta", "Ta", "Ta", "Ta", "Ta", "Ta", "Ta", "Ta", "Ta", "Ta", "Ta", "Ta", "Ta", "Ta", "Ta", "Ta", "Ta", "Ta", "Ta", "Ta", "Ta", "Ta", "Ta", "Ta", "Ta", "Ta", "Ta", "Ta", "Ta", "Ta", "Ta", "Ta", "Ta", "Ta", "Ta", "Ta", "Li", "Ta", "Ta", "Ta", "Ta", "Ta", "Ta", "Ta", "Ta", "Ta", "Ta", "Ta", "Ta", "Ta", "Ta"], "cell": [[9.9156, 0.0, 0.0], [0.0, 7.390652, 0.0], [-0.110173, -1.354953, 21.16825]], "positions": [[2.368501, 5.753642, 16.464572], [0.722599, 3.470822, 17.222051], [2.375463, 1.207528, 17.731815], [0.719682, -0.95798, 18.583512], [2.366803, 4.171687, 19.378212], [0.711217, 1.943853, 20.073518], [2.363692, -0.244173, 20.801111], [0.82338, 6.242013, 0.414387], [2.468124, 4.048497, 1.165329], [0.810453, 1.822283, 1.848042], [2.461032, 6.944637, 2.63057], [0.784558, 4.79996, 3.489031], [2.454791, 2.497458, 3.99944], [0.763117, 0.202233, 4.745745], [2.393993, 2.834326, 15.161906], [0.740913, 0.509157, 15.150144], [2.420564, 5.734245, 13.833997], [0.758868, 3.456507, 13.100972], [2.413096, 1.189672, 12.580389], [0.760278, 6.389292, 11.709002], [2.420939, 4.145816, 10.945233], [0.77144, 1.892282, 10.270089], [2.426275, -0.341452, 9.511411], [0.783096, 4.851937, 8.636369], [2.432222, 2.588073, 8.098123], [0.774207, 0.292418, 7.380986], [2.442636, 5.489004, 6.054448], [0.758196, 3.145206, 6.03098], [5.673562, 5.755238, 16.466786], [4.027897, 3.471276, 17.222295], [5.677893, 1.206735, 17.735372], [4.022264, -0.957579, 18.583797], [5.670129, 4.178724, 19.372149], [4.019591, 1.944001, 20.074318], [5.66243, -0.249855, 20.797803], [4.11742, 6.242784, 0.415954], [5.774122, 4.062243, 1.170804], [4.120169, 1.822252, 1.850922], [5.76507, 6.955953, 2.582567], [4.134475, 4.801021, 3.48979], [5.792353, 2.500444, 3.984857], [4.142224, 0.203994, 4.743793], [5.702716, 2.839733, 15.161553], [4.048147, 0.510445, 15.152844], [5.726674, 5.740027, 13.831206], [4.06656, 3.45709, 13.100377], [5.720239, 1.190111, 12.582116], [4.07565, 6.388424, 11.707164], [5.724107, 4.147062, 10.942496], [4.076124, 1.891852, 10.268392], [5.753191, -0.329891, 9.462966], [4.075692, 4.852536, 8.636474], [5.735163, 2.602606, 8.125152], [4.091209, 0.293186, 7.377771], [5.723945, 5.523368, 6.163001], [4.125495, 3.154972, 6.02944], [8.979148, 5.755379, 16.467323], [7.333098, 3.470686, 17.2283], [8.987725, 1.206387, 17.734915], [7.328284, -0.954967, 18.58342], [8.979173, 4.178866, 19.371082], [7.322861, 1.956492, 20.061399], [8.980142, -0.249735, 20.796605], [7.427099, 6.248595, 0.414389], [9.077534, 4.061813, 1.169464], [7.4232, 1.833257, 1.818915], [9.075754, 6.954052, 2.578562], [7.417844, 4.798118, 3.494243], [9.034198, 2.497886, 3.982842], [7.417794, 0.213287, 4.63009], [8.999966, 2.838199, 15.161252], [7.351651, 0.509769, 15.159099], [9.029008, 5.737243, 13.832349], [7.370208, 3.459966, 13.098681], [9.020349, 1.190072, 12.582057], [7.375627, 6.389928, 11.691527], [9.033906, 4.14734, 10.943389], [7.381315, 1.8936, 10.26319], [9.01405, -0.329603, 9.465495], [7.386824, 4.890994, 8.629742], [9.045548, 2.602304, 8.129008], [7.390795, 0.394502, 7.240736], [9.079103, 5.521608, 6.158721], [7.402543, 3.27948, 6.088074]]}}], "run_times": ["r²SCAN equation of state in the DFT code (1 atoms): 13 s on 16 vCPUs (Intel Xeon).", "vibrations with the learned potential PET-OMat (128 atoms): 99 s on 16 vCPUs (AMD EPYC).", "search for sites, and vibrations, with the learned potential PET-OMat, 4 runs (80 to 128 atoms): 94 to 155 s each on 16 vCPUs (AMD EPYC, Intel Xeon).", "r²SCAN relaxation, 13 runs (80 to 128 atoms): 41 to 900 s each on 16 vCPUs (AMD EPYC, Intel Xeon).", "search for the boundary's structure with the learned potential PET-OMat, 3 runs (80 to 108 atoms): 35 to 61 s each on 16 vCPUs (AMD EPYC)."]}